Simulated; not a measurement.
{"material": "Hf in Pd at 900 K", "family": "solutes at the grain boundaries of liners, plugs and other chip metals", "design": {"metal": "Pd", "solute": "Hf", "kelvin": 900}, "subject": "A solute's segregation to high-angle grain boundaries of a metal", "method": "The DFT code: r²SCAN with PAW at 420 eV and Gaussian smearing of 0.2 eV, extrapolated to none, with spin where the host is Co, and a starting spin on solutes that may keep one. One solute lies in a crystal of 96 to 128 atoms, or at one of three high-angle boundaries in a periodic bicrystal of 80 to 112. The learned potential PET-OMat (or PET-MAD, for Ti, and for O and F in Co, Mo and W) picks up to four sites at each, and DFT relaxes them. The boundaries' widths, the harmonic vibrations and the thermal expansion come from such a potential. White and Coghlan's isotherm combines the sites. Each energy is corrected, from DFT's stress, for the strain that the cell would release if the grain could swell or the boundary widen. The boundary's stiffness is the potential's.", "check_against_measurements": {"summary": "No usable free energy of one solute was found measured in any of these metals, so the checks are on others. On fourteen pairs in Cu, Ni, Al, Pt and Nb, the change between two solutes was 0.28 eV off, against 0.46 for predicting no change, and on ten in Fe it was 0.55 against 0.35, mostly since P and S were 1.1 and 0.7 eV too strong, with nearly every large change in the right direction. The measured values were about 0.6 of ours, so the error grows with the strength. Four pairs in hcp metals were checked, which is too few for a verdict. Ca and Y in Mg (−0.37 and −0.25 eV) were near the −0.32 and −0.27 that we derived from single boundaries' profiles (Mouhib 2024, whose own value from the peak is about −0.16, and Robson 2016). Co and Cr in Zr were too strong by 1.2 and 0.5 eV, against tracer diffusion's −0.07 and 0 (Corvalán Moya 2007), and the cause is unchecked. In an as-grown Ru film, which needn't be at equilibrium, one impurity that segregates in our calculation wasn't enriched at the boundaries (Wang and co-workers). Nothing checks the deepest site or the added volume, and the clean boundaries' energies, which the reports print, failed a check against hot metals, by threefold in W and Mo.", "properties": {"free energy of segregation to the boundaries": {"bar": "unchecked", "least_change_taken_as_resolved": "0.7 eV"}}, "failed": {"a clean boundary's energy": "an error in a change of 0.60 in the logarithm, against a bar of 0.30 and 0.50 for predicting no change"}}, "limits": "Three ordered boundaries stand for a polycrystal's. The sites fill independently, so solutes neither attract nor repel one another, beyond their own images 5 to 10 Å away. Whether the solute would dissolve or precipitate isn't tested. A site is set aside if the boundary rebuilds around it and stays so without the solute. In the small cell one grain can slide about 1 Å towards a solute. Such sites are kept, and their number is rough. A solute with no preference comes out near −0.05 eV, since the sites that are counted can make several monolayers. The boundaries in Ti, hcp Co and Au include twins or other boundaries of low energy, since some that are more general rebuild in the potential. r²SCAN in the DFT code gives hcp Co a fault of −75 mJ/m², against a measured 27 (Korner 1983), and magnetises Pd, which is held nonmagnetic here. The causes are unchecked. A solute with spin starts from one state in each cell, and no lower one is sought. In test cells of non-magnetic metals, of which only Cu's had a grain boundary, other starts lowered none by more than 0.13 eV, except Co in Au (0.7 eV). At the twist boundaries of Ti and hcp Co, the k-mesh lacks some of the cell's symmetry along its long axis, which the DFT code may warn of. The effect wasn't measured.", "values": [{"property": "volume that one dissolved atom adds", "value": 3.911, "unit": "Å³"}, {"property": "free energy of segregation to the boundaries", "value": 0.055, "unit": "eV"}, {"property": "segregation energy at the deepest site that was calculated", "value": -0.177, "unit": "eV"}], "free_energy_of_segregation_eV_by_kelvin": {"400": -0.011, "500": 0.005, "600": 0.019, "700": 0.032, "800": 0.044, "900": 0.055}, "report": "Pd is fcc here, with a = 3.908 Å and a bulk modulus of 184 GPa.\nIn the grain, Hf (in place of one Pd, 12 neighbours at 2.76 Å and the next at 3.91) changes the volume by +3.91 Å³, or +26% of one Pd atom's. The learned potential PET-OMat relaxed that cell, and r²SCAN's forces on it were too small to ask for a further step.\nThe energy to move one Hf from the grain to each site, without vibrations, so that a negative one attracts it. The learned potential PET-OMat picked and first relaxed these sites, and r²SCAN in the DFT code relaxed them further wherever its forces asked for that. A site's number names a place in that clean boundary, and is the same for every solute in this metal. Its count can take in other sites that are nearly alike.\n  Σ5(210) tilt, clean 0.96 J/m² at 0 K:\n    -0.02 eV, counted as 11.7 sites/nm² (in place of one Pd, 0.1 Å from site 5, 11 neighbours at 2.67–2.88 Å and the next at 3.55)\n    +0.00 eV, counted as 17.6 sites/nm² (in place of one Pd, 0.0 Å from site 6, 12 neighbours at 2.69–2.86 Å and the next at 3.76)\n    +0.03 eV, counted as 5.9 sites/nm² (in place of one Pd, 0.1 Å from site 8, with like sites only 2.73 Å apart, 12 neighbours at 2.66–2.85 Å and the next at 3.86)\n  Σ9(221) tilt, clean 0.80 J/m² at 0 K:\n    -0.18 eV, counted as 4.4 sites/nm² (in place of one Pd, 0.0 Å from site 8, with like sites only 2.76 Å apart, 12 neighbours at 2.71–2.82 Å and the next at 3.86)\n    -0.04 eV, counted as 4.4 sites/nm² (in place of one Pd, 0.0 Å from site 9, with like sites only 2.75 Å apart, 12 neighbours at 2.74–2.82 Å and the next at 3.83)\n    +0.09 eV, counted as 8.7 sites/nm² (in place of one Pd, 0.0 Å from site 10, with like sites only 2.76 Å apart, 12 neighbours at 2.70–2.80 Å and the next at 3.86)\n  Σ5(100) twist, clean 0.73 J/m² at 0 K:\n    -0.09 eV, counted as 21.0 sites/nm² (in place of one Pd, 0.1 Å from site 3, with like sites only 2.72 Å apart, 12 neighbours at 2.70–2.84 Å and the next at 3.85)\n    +0.08 eV, counted as 21.0 sites/nm² (in place of one Pd, 0.0 Å from site 1, with like sites only 2.55 Å apart, 10 neighbours at 2.53–2.83 Å and the next at 3.45)\n    +0.13 eV, counted as 5.2 sites/nm² (in place of one Pd, 0.1 Å from site 4, 12 neighbours at 2.74–2.78 Å and the next at 3.86)\nTo the three boundaries together, at 900 K and a quarter of a monolayer, the free energy of segregation is +0.05 eV. It would be -0.10 without the vibrations and thermal expansion, which are the learned potential's, on the structures that it relaxed.", "cells": [{"cell": "clean grain", "k_mesh": [6, 6, 6], "energy_eV": -754458.8097940629, "stress_GPa": [[-0.1881, 0.0, 0.0], [0.0, -0.1881, -0.0], [0.0, -0.0, -0.1881]], "total_site_moment_bohr_magnetons": 0.0, "start_made_by": "the ideal lattice", "start_angstrom": {"symbols": ["Pd", "Pd", "Pd", "Pd", "Pd", "Pd", "Pd", "Pd", "Pd", "Pd", "Pd", "Pd", "Pd", "Pd", "Pd", "Pd", "Pd", "Pd", "Pd", "Pd", "Pd", "Pd", "Pd", "Pd", "Pd", "Pd", "Pd", "Pd", "Pd", "Pd", "Pd", "Pd", "Pd", "Pd", "Pd", "Pd", "Pd", "Pd", "Pd", "Pd", "Pd", "Pd", "Pd", "Pd", "Pd", "Pd", "Pd", "Pd", "Pd", "Pd", "Pd", "Pd", "Pd", "Pd", "Pd", "Pd", "Pd", "Pd", "Pd", "Pd", "Pd", "Pd", "Pd", "Pd", "Pd", "Pd", "Pd", "Pd", "Pd", "Pd", "Pd", "Pd", "Pd", "Pd", "Pd", "Pd", "Pd", "Pd", "Pd", "Pd", "Pd", "Pd", "Pd", "Pd", "Pd", "Pd", "Pd", "Pd", "Pd", "Pd", "Pd", "Pd", "Pd", "Pd", "Pd", "Pd", "Pd", "Pd", "Pd", "Pd", "Pd", "Pd", "Pd", "Pd", "Pd", "Pd", "Pd", "Pd"], "cell": [[11.7243, 0.0, 0.0], [0.0, 11.7243, 0.0], [0.0, 0.0, 11.7243]], "positions": [[0.0, 0.0, 0.0], [0.0, 1.95405, 1.95405], [1.95405, 0.0, 1.95405], [1.95405, 1.95405, 0.0], [0.0, 0.0, 3.9081], [0.0, 1.95405, 5.86215], [1.95405, 0.0, 5.86215], [1.95405, 1.95405, 3.9081], [0.0, 0.0, 7.8162], [0.0, 1.95405, 9.77025], [1.95405, 0.0, 9.77025], [1.95405, 1.95405, 7.8162], [0.0, 3.9081, 0.0], [0.0, 5.86215, 1.95405], [1.95405, 3.9081, 1.95405], [1.95405, 5.86215, 0.0], [0.0, 3.9081, 3.9081], [0.0, 5.86215, 5.86215], [1.95405, 3.9081, 5.86215], [1.95405, 5.86215, 3.9081], [0.0, 3.9081, 7.8162], [0.0, 5.86215, 9.77025], [1.95405, 3.9081, 9.77025], [1.95405, 5.86215, 7.8162], [0.0, 7.8162, 0.0], [0.0, 9.77025, 1.95405], [1.95405, 7.8162, 1.95405], [1.95405, 9.77025, 0.0], [0.0, 7.8162, 3.9081], [0.0, 9.77025, 5.86215], [1.95405, 7.8162, 5.86215], [1.95405, 9.77025, 3.9081], [0.0, 7.8162, 7.8162], [0.0, 9.77025, 9.77025], [1.95405, 7.8162, 9.77025], [1.95405, 9.77025, 7.8162], [3.9081, 0.0, 0.0], [3.9081, 1.95405, 1.95405], [5.86215, 0.0, 1.95405], [5.86215, 1.95405, 0.0], [3.9081, 0.0, 3.9081], [3.9081, 1.95405, 5.86215], [5.86215, 0.0, 5.86215], [5.86215, 1.95405, 3.9081], [3.9081, 0.0, 7.8162], [3.9081, 1.95405, 9.77025], [5.86215, 0.0, 9.77025], [5.86215, 1.95405, 7.8162], [3.9081, 3.9081, 0.0], [3.9081, 5.86215, 1.95405], [5.86215, 3.9081, 1.95405], [5.86215, 5.86215, 0.0], [3.9081, 3.9081, 3.9081], [3.9081, 5.86215, 5.86215], [5.86215, 3.9081, 5.86215], [5.86215, 5.86215, 3.9081], [3.9081, 3.9081, 7.8162], [3.9081, 5.86215, 9.77025], [5.86215, 3.9081, 9.77025], [5.86215, 5.86215, 7.8162], [3.9081, 7.8162, 0.0], [3.9081, 9.77025, 1.95405], [5.86215, 7.8162, 1.95405], [5.86215, 9.77025, 0.0], [3.9081, 7.8162, 3.9081], [3.9081, 9.77025, 5.86215], [5.86215, 7.8162, 5.86215], [5.86215, 9.77025, 3.9081], [3.9081, 7.8162, 7.8162], [3.9081, 9.77025, 9.77025], [5.86215, 7.8162, 9.77025], [5.86215, 9.77025, 7.8162], [7.8162, 0.0, 0.0], [7.8162, 1.95405, 1.95405], [9.77025, 0.0, 1.95405], [9.77025, 1.95405, 0.0], [7.8162, 0.0, 3.9081], [7.8162, 1.95405, 5.86215], [9.77025, 0.0, 5.86215], [9.77025, 1.95405, 3.9081], [7.8162, 0.0, 7.8162], [7.8162, 1.95405, 9.77025], [9.77025, 0.0, 9.77025], [9.77025, 1.95405, 7.8162], [7.8162, 3.9081, 0.0], [7.8162, 5.86215, 1.95405], [9.77025, 3.9081, 1.95405], [9.77025, 5.86215, 0.0], [7.8162, 3.9081, 3.9081], [7.8162, 5.86215, 5.86215], [9.77025, 3.9081, 5.86215], [9.77025, 5.86215, 3.9081], [7.8162, 3.9081, 7.8162], [7.8162, 5.86215, 9.77025], [9.77025, 3.9081, 9.77025], [9.77025, 5.86215, 7.8162], [7.8162, 7.8162, 0.0], [7.8162, 9.77025, 1.95405], [9.77025, 7.8162, 1.95405], [9.77025, 9.77025, 0.0], [7.8162, 7.8162, 3.9081], [7.8162, 9.77025, 5.86215], [9.77025, 7.8162, 5.86215], [9.77025, 9.77025, 3.9081], [7.8162, 7.8162, 7.8162], [7.8162, 9.77025, 9.77025], [9.77025, 7.8162, 9.77025], [9.77025, 9.77025, 7.8162]]}, "relaxed_by_dft_angstrom": {"symbols": ["Pd", "Pd", "Pd", "Pd", "Pd", "Pd", "Pd", "Pd", "Pd", "Pd", "Pd", "Pd", "Pd", "Pd", "Pd", "Pd", "Pd", "Pd", "Pd", "Pd", "Pd", "Pd", "Pd", "Pd", "Pd", "Pd", "Pd", "Pd", "Pd", "Pd", "Pd", "Pd", "Pd", "Pd", "Pd", "Pd", "Pd", "Pd", "Pd", "Pd", "Pd", "Pd", "Pd", "Pd", "Pd", "Pd", "Pd", "Pd", "Pd", "Pd", "Pd", "Pd", "Pd", "Pd", "Pd", "Pd", "Pd", "Pd", "Pd", "Pd", "Pd", "Pd", "Pd", "Pd", "Pd", "Pd", "Pd", "Pd", "Pd", "Pd", "Pd", "Pd", "Pd", "Pd", "Pd", "Pd", "Pd", "Pd", "Pd", "Pd", "Pd", "Pd", "Pd", "Pd", "Pd", "Pd", "Pd", "Pd", "Pd", "Pd", "Pd", "Pd", "Pd", "Pd", "Pd", "Pd", "Pd", "Pd", "Pd", "Pd", "Pd", "Pd", "Pd", "Pd", "Pd", "Pd", "Pd", "Pd"], "cell": [[11.7243, 0.0, 0.0], [0.0, 11.7243, 0.0], [0.0, 0.0, 11.7243]], "positions": [[0.0, 0.0, 0.0], [0.0, 1.95405, 1.95405], [1.95405, 0.0, 1.95405], [1.95405, 1.95405, 0.0], [0.0, 0.0, 3.9081], [0.0, 1.95405, 5.86215], [1.95405, 0.0, 5.86215], [1.95405, 1.95405, 3.9081], [0.0, 0.0, 7.8162], [0.0, 1.95405, 9.77025], [1.95405, 0.0, 9.77025], [1.95405, 1.95405, 7.8162], [0.0, 3.9081, 0.0], [0.0, 5.86215, 1.95405], [1.95405, 3.9081, 1.95405], [1.95405, 5.86215, 0.0], [0.0, 3.9081, 3.9081], [0.0, 5.86215, 5.86215], [1.95405, 3.9081, 5.86215], [1.95405, 5.86215, 3.9081], [0.0, 3.9081, 7.8162], [0.0, 5.86215, 9.77025], [1.95405, 3.9081, 9.77025], [1.95405, 5.86215, 7.8162], [0.0, 7.8162, 0.0], [0.0, 9.77025, 1.95405], [1.95405, 7.8162, 1.95405], [1.95405, 9.77025, 0.0], [0.0, 7.8162, 3.9081], [0.0, 9.77025, 5.86215], [1.95405, 7.8162, 5.86215], [1.95405, 9.77025, 3.9081], [0.0, 7.8162, 7.8162], [0.0, 9.77025, 9.77025], [1.95405, 7.8162, 9.77025], [1.95405, 9.77025, 7.8162], [3.9081, 0.0, 0.0], [3.9081, 1.95405, 1.95405], [5.86215, 0.0, 1.95405], [5.86215, 1.95405, 0.0], [3.9081, 0.0, 3.9081], [3.9081, 1.95405, 5.86215], [5.86215, 0.0, 5.86215], [5.86215, 1.95405, 3.9081], [3.9081, 0.0, 7.8162], [3.9081, 1.95405, 9.77025], [5.86215, 0.0, 9.77025], [5.86215, 1.95405, 7.8162], [3.9081, 3.9081, 0.0], [3.9081, 5.86215, 1.95405], [5.86215, 3.9081, 1.95405], [5.86215, 5.86215, 0.0], [3.9081, 3.9081, 3.9081], [3.9081, 5.86215, 5.86215], [5.86215, 3.9081, 5.86215], [5.86215, 5.86215, 3.9081], [3.9081, 3.9081, 7.8162], [3.9081, 5.86215, 9.77025], [5.86215, 3.9081, 9.77025], [5.86215, 5.86215, 7.8162], [3.9081, 7.8162, 0.0], [3.9081, 9.77025, 1.95405], [5.86215, 7.8162, 1.95405], [5.86215, 9.77025, 0.0], [3.9081, 7.8162, 3.9081], [3.9081, 9.77025, 5.86215], [5.86215, 7.8162, 5.86215], [5.86215, 9.77025, 3.9081], [3.9081, 7.8162, 7.8162], [3.9081, 9.77025, 9.77025], [5.86215, 7.8162, 9.77025], [5.86215, 9.77025, 7.8162], [7.8162, 0.0, 0.0], [7.8162, 1.95405, 1.95405], [9.77025, 0.0, 1.95405], [9.77025, 1.95405, 0.0], [7.8162, 0.0, 3.9081], [7.8162, 1.95405, 5.86215], [9.77025, 0.0, 5.86215], [9.77025, 1.95405, 3.9081], [7.8162, 0.0, 7.8162], [7.8162, 1.95405, 9.77025], [9.77025, 0.0, 9.77025], [9.77025, 1.95405, 7.8162], [7.8162, 3.9081, 0.0], [7.8162, 5.86215, 1.95405], [9.77025, 3.9081, 1.95405], [9.77025, 5.86215, 0.0], [7.8162, 3.9081, 3.9081], [7.8162, 5.86215, 5.86215], [9.77025, 3.9081, 5.86215], [9.77025, 5.86215, 3.9081], [7.8162, 3.9081, 7.8162], [7.8162, 5.86215, 9.77025], [9.77025, 3.9081, 9.77025], [9.77025, 5.86215, 7.8162], [7.8162, 7.8162, 0.0], [7.8162, 9.77025, 1.95405], [9.77025, 7.8162, 1.95405], [9.77025, 9.77025, 0.0], [7.8162, 7.8162, 3.9081], [7.8162, 9.77025, 5.86215], [9.77025, 7.8162, 5.86215], [9.77025, 9.77025, 3.9081], [7.8162, 7.8162, 7.8162], [7.8162, 9.77025, 9.77025], [9.77025, 7.8162, 9.77025], [9.77025, 9.77025, 7.8162]]}}, {"cell": "grain with one Hf", "site": "in place of one Pd, 12 neighbours at 2.76 Å and the next at 3.91", "energy_from_the_grain_eV": 0.0, "k_mesh": [6, 6, 6], "energy_eV": -763210.3053843727, "stress_GPa": [[-0.6358, -0.0, 0.0], [-0.0, -0.6358, 0.0], [0.0, 0.0, -0.6358]], "total_site_moment_bohr_magnetons": 0.0, "start_made_by": "relaxation in the learned potential PET-OMat", "start_angstrom": {"symbols": ["Hf", "Pd", "Pd", "Pd", "Pd", "Pd", "Pd", "Pd", "Pd", "Pd", "Pd", "Pd", "Pd", "Pd", "Pd", "Pd", "Pd", "Pd", "Pd", "Pd", "Pd", "Pd", "Pd", "Pd", "Pd", "Pd", "Pd", "Pd", "Pd", "Pd", "Pd", "Pd", "Pd", "Pd", "Pd", "Pd", "Pd", "Pd", "Pd", "Pd", "Pd", "Pd", "Pd", "Pd", "Pd", "Pd", "Pd", "Pd", "Pd", "Pd", "Pd", "Pd", "Pd", "Pd", "Pd", "Pd", "Pd", "Pd", "Pd", "Pd", "Pd", "Pd", "Pd", "Pd", "Pd", "Pd", "Pd", "Pd", "Pd", "Pd", "Pd", "Pd", "Pd", "Pd", "Pd", "Pd", "Pd", "Pd", "Pd", "Pd", "Pd", "Pd", "Pd", "Pd", "Pd", "Pd", "Pd", "Pd", "Pd", "Pd", "Pd", "Pd", "Pd", "Pd", "Pd", "Pd", "Pd", "Pd", "Pd", "Pd", "Pd", "Pd", "Pd", "Pd", "Pd", "Pd", "Pd", "Pd"], "cell": [[11.7243, 0.0, 0.0], [0.0, 11.7243, 0.0], [0.0, 0.0, 11.7243]], "positions": [[0.001141, 0.002503, 0.005775], [0.001141, 1.951517, 1.954789], [1.950155, 0.002503, 1.954789], [1.950155, 1.951517, 0.005775], [0.001141, 0.002503, 3.91125], [0.001141, 1.957578, 5.867925], [1.956216, 0.002503, 5.867925], [1.955369, 1.95673, 3.915713], [0.001141, 0.002503, 7.8246], [0.001141, 1.951517, 9.781061], [1.950155, 0.002503, 9.781061], [1.955369, 1.95673, 7.820137], [0.001141, 3.907978, 0.005775], [0.001141, 5.864653, 1.96085], [1.955369, 3.912441, 1.960003], [1.956216, 5.864653, 0.005775], [0.001141, 3.919746, 3.923019], [0.001141, 5.864653, 5.867925], [1.957299, 3.91176, 5.867925], [1.957299, 5.864653, 3.915032], [0.001141, 3.919746, 7.812832], [0.001141, 5.864653, 9.775], [1.955369, 3.912441, 9.775848], [1.957299, 5.864653, 7.820818], [0.001141, 7.821328, 0.005775], [0.001141, 9.777789, 1.954789], [1.955369, 7.816865, 1.960003], [1.950155, 9.777789, 0.005775], [0.001141, 7.80956, 3.923019], [0.001141, 9.771728, 5.867925], [1.957299, 7.817546, 5.867925], [1.955369, 9.772576, 3.915713], [0.001141, 7.80956, 7.812832], [0.001141, 9.777789, 9.781061], [1.955369, 7.816865, 9.775848], [1.955369, 9.772576, 7.820137], [3.906616, 0.002503, 0.005775], [3.911079, 1.95673, 1.960003], [5.863291, 0.002503, 1.96085], [5.863291, 1.957578, 0.005775], [3.918385, 0.002503, 3.923019], [3.910398, 1.958661, 5.867925], [5.863291, 0.002503, 5.867925], [5.863291, 1.958661, 3.915032], [3.918385, 0.002503, 7.812832], [3.911079, 1.95673, 9.775848], [5.863291, 0.002503, 9.775], [5.863291, 1.958661, 7.820818], [3.918385, 3.919746, 0.005775], [3.910398, 5.864653, 1.961933], [5.863291, 3.91176, 1.961933], [5.863291, 5.864653, 0.005775], [3.907945, 3.909307, 3.912579], [3.910201, 5.864653, 5.867925], [5.863291, 3.911563, 5.867925], [5.863291, 5.864653, 3.914835], [3.907945, 3.909307, 7.823272], [3.910398, 5.864653, 9.773917], [5.863291, 3.91176, 9.773917], [5.863291, 5.864653, 7.821016], [3.918385, 7.80956, 0.005775], [3.911079, 9.772576, 1.960003], [5.863291, 7.817546, 1.961933], [5.863291, 9.771728, 0.005775], [3.907945, 7.819999, 3.912579], [3.910398, 9.770645, 5.867925], [5.863291, 7.817744, 5.867925], [5.863291, 9.770645, 3.915032], [3.907945, 7.819999, 7.823272], [3.911079, 9.772576, 9.775848], [5.863291, 7.817546, 9.773917], [5.863291, 9.770645, 7.820818], [7.819966, 0.002503, 0.005775], [7.815503, 1.95673, 1.960003], [9.776427, 0.002503, 1.954789], [9.776427, 1.951517, 0.005775], [7.808198, 0.002503, 3.923019], [7.816184, 1.958661, 5.867925], [9.770366, 0.002503, 5.867925], [9.771214, 1.95673, 3.915713], [7.808198, 0.002503, 7.812832], [7.815503, 1.95673, 9.775848], [9.776427, 0.002503, 9.781061], [9.771214, 1.95673, 7.820137], [7.808198, 3.919746, 0.005775], [7.816184, 5.864653, 1.961933], [9.771214, 3.912441, 1.960003], [9.770366, 5.864653, 0.005775], [7.818638, 3.909307, 3.912579], [7.816382, 5.864653, 5.867925], [9.769284, 3.91176, 5.867925], [9.769284, 5.864653, 3.915032], [7.818638, 3.909307, 7.823272], [7.816184, 5.864653, 9.773917], [9.771214, 3.912441, 9.775848], [9.769284, 5.864653, 7.820818], [7.808198, 7.80956, 0.005775], [7.815503, 9.772576, 1.960003], [9.771214, 7.816865, 1.960003], [9.776427, 9.777789, 0.005775], [7.818638, 7.819999, 3.912579], [7.816184, 9.770645, 5.867925], [9.769284, 7.817546, 5.867925], [9.771214, 9.772576, 3.915713], [7.818638, 7.819999, 7.823272], [7.815503, 9.772576, 9.775848], [9.771214, 7.816865, 9.775848], [9.771214, 9.772576, 7.820137]]}, "relaxed_by_dft_angstrom": {"symbols": ["Hf", "Pd", "Pd", "Pd", "Pd", "Pd", "Pd", "Pd", "Pd", "Pd", "Pd", "Pd", "Pd", "Pd", "Pd", "Pd", "Pd", "Pd", "Pd", "Pd", "Pd", "Pd", "Pd", "Pd", "Pd", "Pd", "Pd", "Pd", "Pd", "Pd", "Pd", "Pd", "Pd", "Pd", "Pd", "Pd", "Pd", "Pd", "Pd", "Pd", "Pd", "Pd", "Pd", "Pd", "Pd", "Pd", "Pd", "Pd", "Pd", "Pd", "Pd", "Pd", "Pd", "Pd", "Pd", "Pd", "Pd", "Pd", "Pd", "Pd", "Pd", "Pd", "Pd", "Pd", "Pd", "Pd", "Pd", "Pd", "Pd", "Pd", "Pd", "Pd", "Pd", "Pd", "Pd", "Pd", "Pd", "Pd", "Pd", "Pd", "Pd", "Pd", "Pd", "Pd", "Pd", "Pd", "Pd", "Pd", "Pd", "Pd", "Pd", "Pd", "Pd", "Pd", "Pd", "Pd", "Pd", "Pd", "Pd", "Pd", "Pd", "Pd", "Pd", "Pd", "Pd", "Pd", "Pd", "Pd"], "cell": [[11.7243, 0.0, 0.0], [0.0, 11.7243, 0.0], [0.0, 0.0, 11.7243]], "positions": [[0.001141, 0.002503, 0.005775], [0.001141, 1.951517, 1.954789], [1.950155, 0.002503, 1.954789], [1.950155, 1.951517, 0.005775], [0.001141, 0.002503, 3.91125], [0.001141, 1.957578, 5.867925], [1.956216, 0.002503, 5.867925], [1.955369, 1.95673, 3.915713], [0.001141, 0.002503, 7.8246], [0.001141, 1.951517, 9.781061], [1.950155, 0.002503, 9.781061], [1.955369, 1.95673, 7.820137], [0.001141, 3.907978, 0.005775], [0.001141, 5.864653, 1.96085], [1.955369, 3.912441, 1.960002], [1.956216, 5.864653, 0.005775], [0.001141, 3.919746, 3.923018], [0.001141, 5.864653, 5.867925], [1.957299, 3.91176, 5.867925], [1.957299, 5.864653, 3.915032], [0.001141, 3.919746, 7.812832], [0.001141, 5.864653, 9.775], [1.955369, 3.912441, 9.775848], [1.957299, 5.864653, 7.820818], [0.001141, 7.821328, 0.005775], [0.001141, 9.777789, 1.954789], [1.955369, 7.816865, 1.960002], [1.950155, 9.777789, 0.005775], [0.001141, 7.80956, 3.923018], [0.001141, 9.771728, 5.867925], [1.957299, 7.817546, 5.867925], [1.955369, 9.772576, 3.915713], [0.001141, 7.80956, 7.812832], [0.001141, 9.777789, 9.781061], [1.955369, 7.816865, 9.775848], [1.955369, 9.772576, 7.820137], [3.906616, 0.002503, 0.005775], [3.911079, 1.95673, 1.960002], [5.863291, 0.002503, 1.96085], [5.863291, 1.957578, 0.005775], [3.918385, 0.002503, 3.923018], [3.910398, 1.958661, 5.867925], [5.863291, 0.002503, 5.867925], [5.863291, 1.958661, 3.915032], [3.918385, 0.002503, 7.812832], [3.911079, 1.95673, 9.775848], [5.863291, 0.002503, 9.775], [5.863291, 1.958661, 7.820818], [3.918385, 3.919746, 0.005775], [3.910398, 5.864653, 1.961933], [5.863291, 3.91176, 1.961933], [5.863291, 5.864653, 0.005775], [3.907945, 3.909307, 3.912579], [3.910201, 5.864653, 5.867925], [5.863291, 3.911563, 5.867925], [5.863291, 5.864653, 3.914835], [3.907945, 3.909307, 7.823271], [3.910398, 5.864653, 9.773917], [5.863291, 3.91176, 9.773917], [5.863291, 5.864653, 7.821016], [3.918385, 7.80956, 0.005775], [3.911079, 9.772576, 1.960002], [5.863291, 7.817546, 1.961933], [5.863291, 9.771728, 0.005775], [3.907945, 7.819999, 3.912579], [3.910398, 9.770645, 5.867925], [5.863291, 7.817744, 5.867925], [5.863291, 9.770645, 3.915032], [3.907945, 7.819999, 7.823271], [3.911079, 9.772576, 9.775848], [5.863291, 7.817546, 9.773917], [5.863291, 9.770645, 7.820818], [7.819966, 0.002503, 0.005775], [7.815503, 1.95673, 1.960002], [9.776427, 0.002503, 1.954789], [9.776427, 1.951517, 0.005775], [7.808198, 0.002503, 3.923018], [7.816184, 1.958661, 5.867925], [9.770366, 0.002503, 5.867925], [9.771214, 1.95673, 3.915713], [7.808198, 0.002503, 7.812832], [7.815503, 1.95673, 9.775848], [9.776427, 0.002503, 9.781061], [9.771214, 1.95673, 7.820137], [7.808198, 3.919746, 0.005775], [7.816184, 5.864653, 1.961933], [9.771214, 3.912441, 1.960002], [9.770366, 5.864653, 0.005775], [7.818638, 3.909307, 3.912579], [7.816382, 5.864653, 5.867925], [9.769283, 3.91176, 5.867925], [9.769283, 5.864653, 3.915032], [7.818638, 3.909307, 7.823271], [7.816184, 5.864653, 9.773917], [9.771214, 3.912441, 9.775848], [9.769283, 5.864653, 7.820818], [7.808198, 7.80956, 0.005775], [7.815503, 9.772576, 1.960002], [9.771214, 7.816865, 1.960002], [9.776427, 9.777789, 0.005775], [7.818638, 7.819999, 3.912579], [7.816184, 9.770645, 5.867925], [9.769283, 7.817546, 5.867925], [9.771214, 9.772576, 3.915713], [7.818638, 7.819999, 7.823271], [7.815503, 9.772576, 9.775848], [9.771214, 7.816865, 9.775848], [9.771214, 9.772576, 7.820137]]}}, {"cell": "clean Σ5(210) tilt boundary", "k_mesh": [4, 4, 2], "energy_eV": -614736.0621304845, "stress_GPa": [[2.4553, -0.009, 0.0613], [-0.009, 2.2455, 0.0176], [0.0613, 0.0176, -0.5007]], "total_site_moment_bohr_magnetons": 0.0, "start_made_by": "relaxation in the learned potential PET-OMat", "start_angstrom": {"symbols": ["Pd", "Pd", "Pd", "Pd", "Pd", "Pd", "Pd", "Pd", "Pd", "Pd", "Pd", "Pd", "Pd", "Pd", "Pd", "Pd", "Pd", "Pd", "Pd", "Pd", "Pd", "Pd", "Pd", "Pd", "Pd", "Pd", "Pd", "Pd", "Pd", "Pd", "Pd", "Pd", "Pd", "Pd", "Pd", "Pd", "Pd", "Pd", "Pd", "Pd", "Pd", "Pd", "Pd", "Pd", "Pd", "Pd", "Pd", "Pd", "Pd", "Pd", "Pd", "Pd", "Pd", "Pd", "Pd", "Pd", "Pd", "Pd", "Pd", "Pd", "Pd", "Pd", "Pd", "Pd", "Pd", "Pd", "Pd", "Pd", "Pd", "Pd", "Pd", "Pd", "Pd", "Pd", "Pd", "Pd", "Pd", "Pd", "Pd", "Pd", "Pd", "Pd", "Pd", "Pd", "Pd", "Pd", "Pd", "Pd"], "cell": [[7.8162, 0.0, 0.0], [0.0, 8.738777, 0.0], [-1.921483, 1.092347, 19.982565]], "positions": [[0.003328, 1.117722, 15.437052], [1.962753, 2.862383, 16.657819], [0.008077, 4.580934, 17.268816], [0.009167, 1.916829, 18.228467], [1.964155, 3.718393, 19.146506], [5.872721, 1.090583, 19.993841], [1.932519, 1.739813, 0.858611], [3.887507, 3.541377, 1.77665], [3.888597, 0.877273, 2.736301], [1.933921, 2.595823, 3.347298], [1.939297, 8.709873, 4.568064], [1.952086, 2.765202, 14.203869], [3.906492, 4.481781, 13.620165], [-0.002989, 1.815455, 12.638717], [1.949822, 3.610019, 11.7161], [1.949211, 0.979267, 10.899016], [-0.005713, 2.729103, 10.002558], [1.947464, 4.47894, 9.1061], [1.946852, 1.848188, 8.289016], [3.899663, 3.642751, 7.3664], [-0.009818, 0.976425, 6.384951], [1.944588, 2.693004, 5.801248], [1.957378, 5.48711, 15.437052], [3.916803, 7.231772, 16.657819], [1.962127, 8.950322, 17.268816], [1.963217, 6.286218, 18.228467], [3.918205, 8.087782, 19.146506], [0.010571, 5.459971, 19.993841], [3.886569, 6.109202, 0.858611], [5.841557, 7.910766, 1.77665], [5.842647, 5.246661, 2.736301], [3.887971, 6.965212, 3.347298], [3.893347, 4.340485, 4.568064], [3.906136, 7.134591, 14.203869], [5.860542, 8.85117, 13.620165], [1.951061, 6.184844, 12.638717], [3.903872, 7.979407, 11.7161], [3.903261, 5.348656, 10.899016], [1.948337, 7.098492, 10.002558], [3.901514, 8.848328, 9.1061], [3.900902, 6.217576, 8.289016], [5.853713, 8.01214, 7.3664], [1.944232, 5.345814, 6.384951], [3.898638, 7.062393, 5.801248], [3.911428, 1.117722, 15.437052], [5.870853, 2.862383, 16.657819], [3.916177, 4.580934, 17.268816], [3.917267, 1.916829, 18.228467], [5.872255, 3.718393, 19.146506], [1.964621, 1.090583, 19.993841], [5.840619, 1.739813, 0.858611], [-0.020593, 3.541377, 1.77665], [-0.019503, 0.877273, 2.736301], [5.842021, 2.595823, 3.347298], [5.847397, 8.709873, 4.568064], [5.860186, 2.765202, 14.203869], [-0.001608, 4.481781, 13.620165], [3.905111, 1.815455, 12.638717], [5.857922, 3.610019, 11.7161], [5.857311, 0.979267, 10.899016], [3.902387, 2.729103, 10.002558], [5.855564, 4.47894, 9.1061], [5.854952, 1.848188, 8.289016], [-0.008437, 3.642751, 7.3664], [3.898282, 0.976425, 6.384951], [5.852688, 2.693004, 5.801248], [5.865478, 5.48711, 15.437052], [0.008703, 7.231772, 16.657819], [5.870227, 8.950322, 17.268816], [5.871317, 6.286218, 18.228467], [0.010105, 8.087782, 19.146506], [3.918671, 5.459971, 19.993841], [-0.021531, 6.109202, 0.858611], [1.933457, 7.910766, 1.77665], [1.934547, 5.246661, 2.736301], [-0.020129, 6.965212, 3.347298], [-0.014753, 4.340485, 4.568064], [-0.001964, 7.134591, 14.203869], [1.952442, 8.85117, 13.620165], [5.859161, 6.184844, 12.638717], [-0.004228, 7.979407, 11.7161], [-0.004839, 5.348656, 10.899016], [5.856437, 7.098492, 10.002558], [-0.006586, 8.848328, 9.1061], [-0.007198, 6.217576, 8.289016], [1.945613, 8.01214, 7.3664], [5.852332, 5.345814, 6.384951], [-0.009462, 7.062393, 5.801248]]}, "relaxed_by_dft_angstrom": {"symbols": ["Pd", "Pd", "Pd", "Pd", "Pd", "Pd", "Pd", "Pd", "Pd", "Pd", "Pd", "Pd", "Pd", "Pd", "Pd", "Pd", "Pd", "Pd", "Pd", "Pd", "Pd", "Pd", "Pd", "Pd", "Pd", "Pd", "Pd", "Pd", "Pd", "Pd", "Pd", "Pd", "Pd", "Pd", "Pd", "Pd", "Pd", "Pd", "Pd", "Pd", "Pd", "Pd", "Pd", "Pd", "Pd", "Pd", "Pd", "Pd", "Pd", "Pd", "Pd", "Pd", "Pd", "Pd", "Pd", "Pd", "Pd", "Pd", "Pd", "Pd", "Pd", "Pd", "Pd", "Pd", "Pd", "Pd", "Pd", "Pd", "Pd", "Pd", "Pd", "Pd", "Pd", "Pd", "Pd", "Pd", "Pd", "Pd", "Pd", "Pd", "Pd", "Pd", "Pd", "Pd", "Pd", "Pd", "Pd", "Pd"], "cell": [[7.8162, 0.0, 0.0], [0.0, 8.738777, 0.0], [-1.921483, 1.092347, 19.982565]], "positions": [[0.003328, 1.117722, 15.437052], [1.962753, 2.862383, 16.657819], [0.008077, 4.580934, 17.268816], [0.009167, 1.916829, 18.228467], [1.964155, 3.718393, 19.146506], [5.872721, 1.090583, 19.993841], [1.932519, 1.739813, 0.858611], [3.887507, 3.541377, 1.77665], [3.888597, 0.877273, 2.736301], [1.933921, 2.595823, 3.347298], [1.939297, 8.709873, 4.568064], [1.952086, 2.765202, 14.203869], [3.906492, 4.481781, 13.620165], [-0.002989, 1.815455, 12.638717], [1.949822, 3.610019, 11.7161], [1.949211, 0.979267, 10.899016], [-0.005713, 2.729103, 10.002558], [1.947464, 4.47894, 9.1061], [1.946852, 1.848188, 8.289016], [3.899663, 3.642751, 7.3664], [-0.009818, 0.976425, 6.384951], [1.944588, 2.693004, 5.801248], [1.957378, 5.48711, 15.437052], [3.916803, 7.231772, 16.657819], [1.962127, 8.950322, 17.268816], [1.963217, 6.286218, 18.228467], [3.918205, 8.087782, 19.146506], [0.010571, 5.459971, 19.993841], [3.886569, 6.109202, 0.858611], [5.841557, 7.910766, 1.77665], [5.842647, 5.246661, 2.736301], [3.887971, 6.965212, 3.347298], [3.893347, 4.340485, 4.568064], [3.906136, 7.134591, 14.203869], [5.860542, 8.85117, 13.620165], [1.951061, 6.184844, 12.638717], [3.903872, 7.979407, 11.7161], [3.903261, 5.348656, 10.899016], [1.948337, 7.098492, 10.002558], [3.901514, 8.848328, 9.1061], [3.900902, 6.217576, 8.289016], [5.853713, 8.01214, 7.3664], [1.944232, 5.345814, 6.384951], [3.898638, 7.062393, 5.801248], [3.911428, 1.117722, 15.437052], [5.870853, 2.862383, 16.657819], [3.916177, 4.580934, 17.268816], [3.917267, 1.916829, 18.228467], [5.872255, 3.718393, 19.146506], [1.964621, 1.090583, 19.993841], [5.840619, 1.739813, 0.858611], [-0.020593, 3.541377, 1.77665], [-0.019503, 0.877273, 2.736301], [5.842021, 2.595823, 3.347298], [5.847397, 8.709873, 4.568064], [5.860186, 2.765202, 14.203869], [-0.001608, 4.481781, 13.620165], [3.905111, 1.815455, 12.638717], [5.857922, 3.610019, 11.7161], [5.857311, 0.979267, 10.899016], [3.902387, 2.729103, 10.002558], [5.855564, 4.47894, 9.1061], [5.854952, 1.848188, 8.289016], [-0.008437, 3.642751, 7.3664], [3.898282, 0.976425, 6.384951], [5.852688, 2.693004, 5.801248], [5.865478, 5.48711, 15.437052], [0.008703, 7.231772, 16.657819], [5.870227, 8.950322, 17.268816], [5.871317, 6.286218, 18.228467], [0.010105, 8.087782, 19.146506], [3.918671, 5.459971, 19.993841], [-0.021531, 6.109202, 0.858611], [1.933457, 7.910766, 1.77665], [1.934547, 5.246661, 2.736301], [-0.020129, 6.965212, 3.347298], [-0.014753, 4.340485, 4.568064], [-0.001964, 7.134591, 14.203869], [1.952442, 8.85117, 13.620165], [5.859161, 6.184844, 12.638717], [-0.004228, 7.979407, 11.7161], [-0.004839, 5.348656, 10.899016], [5.856437, 7.098492, 10.002558], [-0.006586, 8.848328, 9.1061], [-0.007198, 6.217576, 8.289016], [1.945613, 8.01214, 7.3664], [5.852332, 5.345814, 6.384951], [-0.009462, 7.062393, 5.801248]]}}, {"cell": "Σ5(210) tilt boundary with one Hf", "site": "in place of one Pd, 0.1 Å from site 5, 11 neighbours at 2.67–2.88 Å and the next at 3.55", "energy_from_the_grain_eV": -0.024, "k_mesh": [4, 4, 2], "energy_eV": -623487.585922765, "stress_GPa": [[1.9117, -0.0067, 0.0594], [-0.0067, 1.7543, -0.0164], [0.0594, -0.0164, -0.7235]], "total_site_moment_bohr_magnetons": 0.0, "start_made_by": "relaxation in the learned potential PET-OMat", "start_angstrom": {"symbols": ["Pd", "Pd", "Pd", "Pd", "Pd", "Pd", "Pd", "Pd", "Pd", "Pd", "Pd", "Pd", "Pd", "Pd", "Pd", "Pd", "Pd", "Pd", "Pd", "Pd", "Pd", "Pd", "Pd", "Pd", "Pd", "Pd", "Pd", "Pd", "Pd", "Pd", "Pd", "Pd", "Pd", "Pd", "Pd", "Pd", "Pd", "Pd", "Pd", "Pd", "Pd", "Pd", "Pd", "Pd", "Pd", "Pd", "Pd", "Pd", "Pd", "Pd", "Pd", "Pd", "Pd", "Pd", "Pd", "Pd", "Pd", "Pd", "Pd", "Pd", "Pd", "Pd", "Pd", "Pd", "Pd", "Pd", "Pd", "Pd", "Hf", "Pd", "Pd", "Pd", "Pd", "Pd", "Pd", "Pd", "Pd", "Pd", "Pd", "Pd", "Pd", "Pd", "Pd", "Pd", "Pd", "Pd", "Pd", "Pd"], "cell": [[7.8162, 0.0, 0.0], [0.0, 8.738777, 0.0], [-1.921483, 1.092347, 19.982565]], "positions": [[-0.009808, 1.090198, 15.470359], [1.962312, 2.860051, 16.658462], [0.011316, 4.591898, 17.288385], [0.003501, 1.915359, 18.223021], [1.964201, 3.737079, 19.163257], [5.872266, 1.073816, 19.962017], [1.931243, 1.730486, 0.863341], [3.887438, 3.535406, 1.794178], [3.887985, 0.864095, 2.728171], [1.936895, 2.583388, 3.356397], [1.942885, 8.711181, 4.573967], [1.951675, 2.789487, 14.194402], [3.928498, 4.485542, 13.60947], [-0.003971, 1.814813, 12.653529], [1.950402, 3.6137, 11.712749], [1.949768, 0.987519, 10.905161], [-0.007164, 2.735567, 10.008827], [1.948444, 4.487399, 9.110018], [1.947654, 1.859114, 8.296265], [3.899992, 3.653622, 7.372024], [-0.00869, 0.988029, 6.387649], [1.943236, 2.703783, 5.808977], [1.956086, 5.426949, 15.425898], [3.903724, 7.23791, 16.648366], [1.96144, 8.952514, 17.294869], [1.961889, 6.293679, 18.258841], [3.924768, 8.086811, 19.147906], [-0.000849, 5.459751, 20.022172], [3.885626, 6.098981, 0.885571], [5.845752, 7.899422, 1.782518], [5.847112, 5.238586, 2.763877], [3.888359, 6.958092, 3.360968], [3.893546, 4.338203, 4.579152], [3.887584, 7.126363, 14.185459], [5.860544, 8.844931, 13.666265], [1.950882, 6.182561, 12.628485], [3.907352, 7.990901, 11.710329], [3.905638, 5.358167, 10.896671], [1.949168, 7.108456, 10.00136], [3.902796, 8.859479, 9.107637], [3.901379, 6.227187, 8.293025], [5.853972, 8.025536, 7.369411], [1.944746, 5.357803, 6.388196], [3.898467, 7.075222, 5.811435], [3.923731, 1.091318, 15.470343], [5.869964, 2.880102, 16.663791], [3.912267, 4.592747, 17.287862], [3.921412, 1.915303, 18.223221], [5.871613, 3.708885, 19.160165], [1.964763, 1.084529, 19.997619], [5.841807, 1.73043, 0.863876], [-0.020825, 3.532344, 1.797301], [-0.019409, 0.870014, 2.745993], [5.838455, 2.58292, 3.35674], [5.84395, 8.711, 4.573789], [5.859889, 2.760293, 14.204168], [-0.023614, 4.485277, 13.610807], [3.906243, 1.815204, 12.653749], [5.858616, 3.616237, 11.715704], [5.857701, 0.986489, 10.910956], [3.905419, 2.735668, 10.00894], [5.856303, 4.488501, 9.10787], [5.855506, 1.858823, 8.295416], [-0.008039, 3.65327, 7.373705], [3.89768, 0.989557, 6.389605], [5.853372, 2.701293, 5.808968], [5.865028, 5.56139, 15.453693], [0.020295, 7.238082, 16.648309], [5.868377, 8.954633, 17.224396], [5.870791, 6.305107, 18.234482], [0.003021, 8.087403, 19.147075], [3.929698, 5.460111, 20.022052], [-0.02139, 6.108406, 0.872095], [1.928239, 7.899474, 1.782684], [1.929813, 5.239757, 2.764423], [-0.021203, 6.962718, 3.363585], [-0.015022, 4.334439, 4.580493], [0.015426, 7.126762, 14.185142], [1.951966, 8.864102, 13.620198], [5.859477, 6.200606, 12.633432], [-0.006613, 7.9908, 11.70991], [-0.005951, 5.357465, 10.897147], [5.857508, 7.109505, 9.999621], [-0.006797, 8.859614, 9.107011], [-0.006465, 6.227425, 8.29327], [1.94595, 8.025268, 7.371074], [5.852776, 5.356604, 6.387644], [-0.009475, 7.073928, 5.812125]]}, "relaxed_by_dft_angstrom": {"symbols": ["Pd", "Pd", "Pd", "Pd", "Pd", "Pd", "Pd", "Pd", "Pd", "Pd", "Pd", "Pd", "Pd", "Pd", "Pd", "Pd", "Pd", "Pd", "Pd", "Pd", "Pd", "Pd", "Pd", "Pd", "Pd", "Pd", "Pd", "Pd", "Pd", "Pd", "Pd", "Pd", "Pd", "Pd", "Pd", "Pd", "Pd", "Pd", "Pd", "Pd", "Pd", "Pd", "Pd", "Pd", "Pd", "Pd", "Pd", "Pd", "Pd", "Pd", "Pd", "Pd", "Pd", "Pd", "Pd", "Pd", "Pd", "Pd", "Pd", "Pd", "Pd", "Pd", "Pd", "Pd", "Pd", "Pd", "Pd", "Pd", "Hf", "Pd", "Pd", "Pd", "Pd", "Pd", "Pd", "Pd", "Pd", "Pd", "Pd", "Pd", "Pd", "Pd", "Pd", "Pd", "Pd", "Pd", "Pd", "Pd"], "cell": [[7.8162, 0.0, 0.0], [0.0, 8.738777, 0.0], [-1.921483, 1.092347, 19.982565]], "positions": [[-0.004182, 1.094935, 15.465824], [1.962037, 2.857028, 16.662202], [0.01532, 4.59662, 17.295533], [0.000672, 1.916644, 18.221599], [1.963559, 3.739725, 19.165366], [5.871912, 1.07299, 19.967562], [1.928036, 1.730986, 0.85936], [3.887111, 3.533872, 1.798213], [3.888953, 0.864231, 2.730211], [1.933684, 2.576619, 3.355422], [1.944066, 8.710023, 4.570867], [1.951659, 2.781323, 14.187366], [3.925628, 4.483749, 13.61629], [-0.006041, 1.806693, 12.650355], [1.949507, 3.607425, 11.706606], [1.949571, 0.979113, 10.907534], [-0.007886, 2.73437, 10.0096], [1.948069, 4.496475, 9.107281], [1.94702, 1.867215, 8.299652], [3.900686, 3.659594, 7.3759], [-0.008162, 0.991877, 6.373821], [1.945299, 2.706726, 5.813496], [1.956629, 5.410086, 15.424777], [3.906097, 7.240443, 16.644963], [1.961152, 8.948938, 17.295831], [1.96261, 6.301314, 18.261919], [3.9197, 8.087529, 19.148132], [0.000418, 5.463542, 20.023396], [3.88599, 6.099583, 0.891565], [5.846623, 7.899971, 1.78285], [5.845938, 5.236282, 2.773399], [3.887486, 6.95544, 3.361579], [3.894134, 4.332975, 4.58176], [3.891568, 7.125628, 14.184744], [5.86062, 8.844199, 13.669262], [1.950991, 6.176343, 12.627294], [3.904519, 7.981299, 11.705852], [3.906112, 5.348376, 10.898294], [1.948328, 7.107559, 9.999628], [3.902549, 8.867646, 9.103454], [3.901444, 6.235656, 8.295398], [5.854984, 8.03319, 7.369417], [1.945781, 5.360851, 6.378161], [3.899987, 7.078397, 5.815327], [3.918017, 1.095246, 15.466632], [5.870405, 2.892293, 16.664528], [3.907552, 4.596481, 17.295097], [3.924501, 1.916321, 18.221418], [5.871671, 3.718936, 19.161316], [1.963909, 1.088389, 19.998149], [5.844008, 1.730836, 0.859251], [-0.020711, 3.535931, 1.799746], [-0.019992, 0.865903, 2.751691], [5.841504, 2.577832, 3.355017], [5.844161, 8.710677, 4.571092], [5.859434, 2.758225, 14.20054], [-0.021676, 4.483644, 13.616376], [3.907666, 1.806388, 12.650546], [5.857988, 3.607144, 11.713477], [5.857126, 0.975911, 10.911032], [3.905124, 2.734428, 10.009487], [5.85596, 4.4971, 9.105586], [5.856185, 1.866807, 8.297713], [-0.007812, 3.659613, 7.376437], [3.898555, 0.992917, 6.377822], [5.854346, 2.70534, 5.81268], [5.864539, 5.546766, 15.452779], [0.017919, 7.240146, 16.644843], [5.86955, 8.961757, 17.222286], [5.870457, 6.311068, 18.236297], [0.006932, 8.087573, 19.148022], [3.927684, 5.463332, 20.023549], [-0.022043, 6.106996, 0.872188], [1.927781, 7.900263, 1.7826], [1.931479, 5.235668, 2.773425], [-0.020047, 6.955858, 3.359128], [-0.013698, 4.334426, 4.584774], [0.011659, 7.125077, 14.184488], [1.951976, 8.856216, 13.628533], [5.85878, 6.192816, 12.631027], [-0.005212, 7.981794, 11.705893], [-0.007583, 5.348809, 10.898173], [5.856855, 7.109729, 9.99842], [-0.006691, 8.867575, 9.103396], [-0.006362, 6.235453, 8.294365], [1.945911, 8.033181, 7.370566], [5.852768, 5.360645, 6.378517], [-0.008435, 7.077851, 5.813523]]}}, {"cell": "Σ5(210) tilt boundary with one Hf", "site": "in place of one Pd, 0.0 Å from site 6, 12 neighbours at 2.69–2.86 Å and the next at 3.76", "energy_from_the_grain_eV": 0.004, "k_mesh": [4, 4, 2], "energy_eV": -623487.5562135184, "stress_GPa": [[1.8596, -0.0089, 0.0565], [-0.0089, 1.6772, -0.0155], [0.0565, -0.0155, -0.836]], "total_site_moment_bohr_magnetons": 0.0, "start_made_by": "relaxation in the learned potential PET-OMat", "start_angstrom": {"symbols": ["Pd", "Pd", "Pd", "Pd", "Pd", "Pd", "Pd", "Pd", "Pd", "Pd", "Pd", "Pd", "Pd", "Hf", "Pd", "Pd", "Pd", "Pd", "Pd", "Pd", "Pd", "Pd", "Pd", "Pd", "Pd", "Pd", "Pd", "Pd", "Pd", "Pd", "Pd", "Pd", "Pd", "Pd", "Pd", "Pd", "Pd", "Pd", "Pd", "Pd", "Pd", "Pd", "Pd", "Pd", "Pd", "Pd", "Pd", "Pd", "Pd", "Pd", "Pd", "Pd", "Pd", "Pd", "Pd", "Pd", "Pd", "Pd", "Pd", "Pd", "Pd", "Pd", "Pd", "Pd", "Pd", "Pd", "Pd", "Pd", "Pd", "Pd", "Pd", "Pd", "Pd", "Pd", "Pd", "Pd", "Pd", "Pd", "Pd", "Pd", "Pd", "Pd", "Pd", "Pd", "Pd", "Pd", "Pd", "Pd"], "cell": [[7.8162, 0.0, 0.0], [0.0, 8.738777, 0.0], [-1.921483, 1.092347, 19.982565]], "positions": [[0.00237, 1.126197, 15.436541], [1.957945, 2.844828, 16.698253], [0.008106, 4.566293, 17.28318], [0.009575, 1.901274, 18.251897], [1.966272, 3.709024, 19.171594], [5.873428, 1.075794, 20.001578], [1.933678, 1.7286, 0.876094], [3.888174, 3.531917, 1.79226], [3.889556, 0.866692, 2.741123], [1.934054, 2.58442, 3.358518], [1.939328, 8.708939, 4.563727], [1.978505, 2.7845, 14.231843], [3.904616, 4.514018, 13.563536], [-0.005465, 1.844935, 12.681222], [1.938296, 3.622752, 11.726971], [1.942869, 0.997178, 10.915409], [-0.005468, 2.725277, 10.022316], [1.942756, 4.493189, 9.108659], [1.946942, 1.85859, 8.290265], [3.900126, 3.65598, 7.379187], [-0.009544, 0.994892, 6.372029], [1.947589, 2.71143, 5.807762], [1.952053, 5.467826, 15.438294], [3.916883, 7.215346, 16.66042], [1.95848, 8.93175, 17.276241], [1.966411, 6.269334, 18.234553], [3.91889, 8.069927, 19.152115], [0.012176, 5.448085, 20.004787], [3.888306, 6.094903, 0.865852], [5.841649, 7.896695, 1.779385], [5.842635, 5.236177, 2.742883], [3.889299, 6.954029, 3.351696], [3.893832, 4.342222, 4.574825], [3.904154, 7.093877, 14.203382], [5.86154, 8.882838, 13.630081], [1.929846, 6.219655, 12.630141], [3.903208, 8.004011, 11.719361], [3.902843, 5.387733, 10.88578], [1.940021, 7.124386, 9.993741], [3.901071, 8.855703, 9.081944], [3.901466, 6.232605, 8.285479], [5.86121, 8.026689, 7.354054], [1.944884, 5.360547, 6.381623], [3.898439, 7.076561, 5.803319], [3.909779, 1.089086, 15.449639], [5.87646, 2.844438, 16.697758], [3.916801, 4.567265, 17.278163], [3.917819, 1.897834, 18.241878], [5.872551, 3.708959, 19.171255], [1.966377, 1.076181, 20.001585], [5.841833, 1.726849, 0.872156], [-0.01995, 3.532207, 1.790525], [-0.019259, 0.866277, 2.740262], [5.84321, 2.584034, 3.356766], [5.847749, 8.708914, 4.564243], [5.829561, 2.784785, 14.232171], [-0.003338, 4.493434, 13.632694], [3.903625, 1.841664, 12.640424], [5.867846, 3.622686, 11.726862], [5.862407, 0.997293, 10.914507], [3.902091, 2.744498, 10.009567], [5.860093, 4.493009, 9.109288], [5.854745, 1.85835, 8.289947], [-0.00889, 3.659868, 7.362395], [3.898079, 0.990991, 6.374126], [5.849009, 2.71036, 5.806664], [5.868896, 5.469635, 15.43854], [0.009101, 7.21102, 16.674675], [5.873868, 8.931414, 17.277112], [5.869134, 6.269722, 18.234844], [0.011512, 8.07046, 19.158813], [3.91963, 5.447723, 20.005294], [-0.021035, 6.09484, 0.865025], [1.934847, 7.897746, 1.781534], [1.935967, 5.236828, 2.743021], [-0.020025, 6.954107, 3.348454], [-0.014817, 4.340295, 4.567575], [-0.003969, 7.171595, 14.222886], [1.948775, 8.882883, 13.629865], [5.877771, 6.219472, 12.630611], [-0.004904, 8.024318, 11.724355], [-0.005744, 5.348823, 10.895276], [5.864377, 7.124893, 9.994297], [-0.006544, 8.867747, 9.103834], [-0.007458, 6.231001, 8.283633], [1.938409, 8.026798, 7.353754], [5.852345, 5.360218, 6.381169], [-0.009436, 7.074699, 5.798113]]}, "relaxed_by_dft_angstrom": {"symbols": ["Pd", "Pd", "Pd", "Pd", "Pd", "Pd", "Pd", "Pd", "Pd", "Pd", "Pd", "Pd", "Pd", "Hf", "Pd", "Pd", "Pd", "Pd", "Pd", "Pd", "Pd", "Pd", "Pd", "Pd", "Pd", "Pd", "Pd", "Pd", "Pd", "Pd", "Pd", "Pd", "Pd", "Pd", "Pd", "Pd", "Pd", "Pd", "Pd", "Pd", "Pd", "Pd", "Pd", "Pd", "Pd", "Pd", "Pd", "Pd", "Pd", "Pd", "Pd", "Pd", "Pd", "Pd", "Pd", "Pd", "Pd", "Pd", "Pd", "Pd", "Pd", "Pd", "Pd", "Pd", "Pd", "Pd", "Pd", "Pd", "Pd", "Pd", "Pd", "Pd", "Pd", "Pd", "Pd", "Pd", "Pd", "Pd", "Pd", "Pd", "Pd", "Pd", "Pd", "Pd", "Pd", "Pd", "Pd", "Pd"], "cell": [[7.8162, 0.0, 0.0], [0.0, 8.738777, 0.0], [-1.921483, 1.092347, 19.982565]], "positions": [[0.00153, 1.126736, 15.445626], [1.963952, 2.846743, 16.701653], [0.007823, 4.565434, 17.275438], [0.00911, 1.898837, 18.254445], [1.964858, 3.708868, 19.172069], [5.871384, 1.075382, 20.005554], [1.933142, 1.729001, 0.876183], [3.888032, 3.532508, 1.793506], [3.890511, 0.866834, 2.747441], [1.935004, 2.582624, 3.358929], [1.939831, 8.706962, 4.561368], [1.975672, 2.783618, 14.23487], [3.904674, 4.50742, 13.555394], [-0.004262, 1.850934, 12.674924], [1.940213, 3.621227, 11.724396], [1.947514, 0.992254, 10.916621], [-0.005904, 2.728444, 10.025893], [1.942374, 4.500291, 9.10708], [1.94478, 1.863446, 8.297373], [3.900229, 3.657257, 7.384997], [-0.008876, 0.995493, 6.358265], [1.94853, 2.711267, 5.814425], [1.955626, 5.4688, 15.438777], [3.916503, 7.216503, 16.659098], [1.959257, 8.933192, 17.276222], [1.963903, 6.268045, 18.231948], [3.918455, 8.066434, 19.152251], [0.011369, 5.447249, 20.005406], [3.886912, 6.09322, 0.864204], [5.841809, 7.896654, 1.778078], [5.842476, 5.235344, 2.750472], [3.889035, 6.954296, 3.347888], [3.8945, 4.342183, 4.577765], [3.904711, 7.086454, 14.194225], [5.860904, 8.878904, 13.635246], [1.928326, 6.217162, 12.622325], [3.903277, 8.002674, 11.716086], [3.902458, 5.387763, 10.88181], [1.939442, 7.128763, 9.991095], [3.901513, 8.862426, 9.075418], [3.901028, 6.239397, 8.284032], [5.86034, 8.031458, 7.351906], [1.944841, 5.359341, 6.373034], [3.899615, 7.072048, 5.804041], [3.909565, 1.078557, 15.447759], [5.869933, 2.846984, 16.701767], [3.916209, 4.568875, 17.281249], [3.917463, 1.893524, 18.24536], [5.872511, 3.709257, 19.172862], [1.966635, 1.075429, 20.005007], [5.841161, 1.728406, 0.873804], [-0.019596, 3.532862, 1.793879], [-0.019661, 0.866484, 2.747613], [5.84232, 2.584312, 3.358887], [5.848658, 8.706623, 4.561458], [5.83299, 2.78413, 14.235114], [-0.002893, 4.491557, 13.637129], [3.904046, 1.840074, 12.648719], [5.865723, 3.621379, 11.724435], [5.857901, 0.992448, 10.916734], [3.902066, 2.743078, 10.013713], [5.860404, 4.500358, 9.107194], [5.857612, 1.863592, 8.297403], [-0.008172, 3.661836, 7.369098], [3.898492, 0.989755, 6.360235], [5.850416, 2.70998, 5.814599], [5.864825, 5.469914, 15.438788], [0.009077, 7.217284, 16.674335], [5.872242, 8.933011, 17.276148], [5.870788, 6.268038, 18.231903], [0.010226, 8.070209, 19.158123], [3.918778, 5.447818, 20.006967], [-0.02104, 6.092768, 0.86373], [1.934374, 7.898317, 1.780781], [1.936348, 5.235482, 2.750947], [-0.020236, 6.952498, 3.345757], [-0.01369, 4.337721, 4.570754], [-0.00338, 7.163455, 14.218365], [1.949925, 8.878399, 13.634455], [5.879615, 6.217208, 12.622552], [-0.005039, 8.025869, 11.724395], [-0.005475, 5.353811, 10.894594], [5.864583, 7.128916, 9.991197], [-0.00671, 8.871278, 9.095146], [-0.007133, 6.237108, 8.284497], [1.939671, 8.031398, 7.351962], [5.853055, 5.358917, 6.372564], [-0.008707, 7.074026, 5.79972]]}}, {"cell": "Σ5(210) tilt boundary with one Hf", "site": "in place of one Pd, 0.1 Å from site 8, with like sites only 2.73 Å apart, 12 neighbours at 2.66–2.85 Å and the next at 3.86", "energy_from_the_grain_eV": 0.032, "k_mesh": [4, 4, 2], "energy_eV": -623487.5301697786, "stress_GPa": [[1.8248, -0.0049, 0.0595], [-0.0049, 1.5333, 0.1778], [0.0595, 0.1778, -0.7204]], "total_site_moment_bohr_magnetons": 0.0, "start_made_by": "relaxation in the learned potential PET-OMat", "start_angstrom": {"symbols": ["Pd", "Pd", "Pd", "Pd", "Pd", "Pd", "Pd", "Pd", "Pd", "Pd", "Pd", "Pd", "Pd", "Pd", "Pd", "Pd", "Pd", "Pd", "Pd", "Pd", "Pd", "Pd", "Pd", "Pd", "Pd", "Pd", "Pd", "Pd", "Pd", "Pd", "Pd", "Pd", "Pd", "Pd", "Pd", "Pd", "Pd", "Pd", "Pd", "Pd", "Pd", "Pd", "Pd", "Pd", "Pd", "Pd", "Pd", "Pd", "Pd", "Pd", "Hf", "Pd", "Pd", "Pd", "Pd", "Pd", "Pd", "Pd", "Pd", "Pd", "Pd", "Pd", "Pd", "Pd", "Pd", "Pd", "Pd", "Pd", "Pd", "Pd", "Pd", "Pd", "Pd", "Pd", "Pd", "Pd", "Pd", "Pd", "Pd", "Pd", "Pd", "Pd", "Pd", "Pd", "Pd", "Pd", "Pd", "Pd"], "cell": [[7.8162, 0.0, 0.0], [0.0, 8.738777, 0.0], [-1.921483, 1.092347, 19.982565]], "positions": [[0.001644, 1.160381, 15.452179], [1.95581, 2.979936, 16.64198], [0.007021, 4.711165, 17.234364], [0.009192, 2.040762, 18.229418], [1.968105, 3.837762, 19.154575], [5.869653, 1.226044, 20.002688], [1.931921, 1.869406, 0.868554], [3.890762, 3.667657, 1.772834], [3.89448, 1.020972, 2.744123], [1.934685, 2.745134, 3.356915], [1.938746, 8.680247, 4.592366], [1.956763, 2.677418, 14.200118], [3.905616, 4.395367, 13.635746], [-0.002327, 1.722786, 12.644944], [1.949668, 3.516782, 11.719616], [1.948245, 0.876754, 10.910189], [-0.001258, 2.62412, 10.012287], [1.947482, 4.372272, 9.11338], [1.947129, 1.737223, 8.295406], [3.899299, 3.528292, 7.373635], [-0.003949, 0.85568, 6.406786], [1.944829, 2.579051, 5.804955], [1.972793, 5.522199, 15.437173], [3.91655, 7.343106, 16.648398], [1.964178, 9.07131, 17.276823], [1.965976, 6.40441, 18.21906], [3.918167, 8.229041, 19.139373], [0.010644, 5.586175, 19.990251], [3.886414, 6.235895, 0.856627], [5.841457, 8.04311, 1.769161], [5.84206, 5.377247, 2.745839], [3.897301, 7.104894, 3.351694], [3.88892, 4.357367, 4.581005], [3.905787, 7.054478, 14.201502], [5.865493, 8.760973, 13.642646], [1.950539, 6.091696, 12.639607], [3.903074, 7.883165, 11.718791], [3.903599, 5.248625, 10.904856], [1.947572, 6.992956, 10.006394], [3.899992, 8.738995, 9.116083], [3.904016, 6.109995, 8.29472], [5.854233, 7.904627, 7.36775], [1.944542, 5.234966, 6.410209], [3.910629, 6.944287, 5.802201], [3.910893, 1.136017, 15.433084], [5.878453, 2.978599, 16.641471], [3.916685, 4.6926, 17.290584], [3.917681, 2.057002, 18.233531], [5.868324, 3.837332, 19.15462], [1.968345, 1.22611, 20.003174], [5.840467, 1.849542, 0.871572], [-0.024219, 3.667448, 1.773257], [-0.026644, 1.021676, 2.743306], [5.840655, 2.782564, 3.36757], [5.84565, 8.751785, 4.550424], [5.85378, 2.678101, 14.199014], [-0.001799, 4.389831, 13.648809], [3.903778, 1.718816, 12.639162], [5.858405, 3.515002, 11.718316], [5.858777, 0.876992, 10.91357], [3.898854, 2.623826, 10.011571], [5.856492, 4.37008, 9.115832], [5.855519, 1.733875, 8.318882], [-0.00691, 3.528289, 7.374027], [3.893043, 0.85641, 6.407228], [5.854421, 2.55858, 5.835755], [5.847764, 5.520917, 15.435739], [0.010179, 7.353478, 16.642796], [5.867898, 9.069949, 17.276709], [5.868948, 6.405235, 18.218895], [0.01039, 8.189326, 19.13618], [3.91923, 5.574562, 20.000221], [-0.021124, 6.235573, 0.856781], [1.933229, 8.037074, 1.778647], [1.933953, 5.402146, 2.770469], [-0.029812, 7.104921, 3.351677], [-0.012372, 4.355936, 4.580957], [-0.004037, 7.040542, 14.204848], [1.945868, 8.760142, 13.644719], [5.85879, 6.090582, 12.639157], [-0.003183, 7.88355, 11.722261], [-0.004753, 5.247619, 10.908955], [5.857941, 6.994782, 10.008073], [-0.00399, 8.739172, 9.115933], [-0.009669, 6.109664, 8.294997], [1.946137, 7.893365, 7.368693], [5.852679, 5.225299, 6.408607], [-0.019767, 6.943773, 5.80213]]}, "relaxed_by_dft_angstrom": {"symbols": ["Pd", "Pd", "Pd", "Pd", "Pd", "Pd", "Pd", "Pd", "Pd", "Pd", "Pd", "Pd", "Pd", "Pd", "Pd", "Pd", "Pd", "Pd", "Pd", "Pd", "Pd", "Pd", "Pd", "Pd", "Pd", "Pd", "Pd", "Pd", "Pd", "Pd", "Pd", "Pd", "Pd", "Pd", "Pd", "Pd", "Pd", "Pd", "Pd", "Pd", "Pd", "Pd", "Pd", "Pd", "Pd", "Pd", "Pd", "Pd", "Pd", "Pd", "Hf", "Pd", "Pd", "Pd", "Pd", "Pd", "Pd", "Pd", "Pd", "Pd", "Pd", "Pd", "Pd", "Pd", "Pd", "Pd", "Pd", "Pd", "Pd", "Pd", "Pd", "Pd", "Pd", "Pd", "Pd", "Pd", "Pd", "Pd", "Pd", "Pd", "Pd", "Pd", "Pd", "Pd", "Pd", "Pd", "Pd", "Pd"], "cell": [[7.8162, 0.0, 0.0], [0.0, 8.738777, 0.0], [-1.921483, 1.092347, 19.982565]], "positions": [[0.00167, 1.156837, 15.457914], [1.954674, 2.9857, 16.641146], [0.007324, 4.713065, 17.236615], [0.008907, 2.041107, 18.229721], [1.965909, 3.838207, 19.14815], [5.872575, 1.227702, 20.007858], [1.932513, 1.872583, 0.871592], [3.891503, 3.669021, 1.767108], [3.888065, 1.025851, 2.759852], [1.933908, 2.75528, 3.356083], [1.939685, 8.677132, 4.59975], [1.955823, 2.671534, 14.196018], [3.905791, 4.389519, 13.646275], [-0.001965, 1.712054, 12.643561], [1.94785, 3.505544, 11.714419], [1.947717, 0.865568, 10.915028], [-0.001882, 2.623874, 10.009014], [1.947444, 4.379243, 9.107587], [1.947224, 1.741787, 8.300698], [3.900636, 3.530188, 7.368771], [-0.003299, 0.854794, 6.399998], [1.946059, 2.572402, 5.809951], [1.967042, 5.524558, 15.437827], [3.916835, 7.353889, 16.647754], [1.964021, 9.07648, 17.281891], [1.966685, 6.407601, 18.216433], [3.917912, 8.228826, 19.141674], [0.010289, 5.589643, 19.987357], [3.891466, 6.240216, 0.855992], [5.841343, 8.060684, 1.776632], [5.84239, 5.38901, 2.745559], [3.894096, 7.108337, 3.352336], [3.890735, 4.360442, 4.574769], [3.906419, 7.044367, 14.197883], [5.864286, 8.756824, 13.656636], [1.950737, 6.081931, 12.637959], [3.902876, 7.872937, 11.716415], [3.902577, 5.237631, 10.90823], [1.947581, 6.991652, 10.006452], [3.8998, 8.745935, 9.114506], [3.90436, 6.112233, 8.298782], [5.8545, 7.908395, 7.370255], [1.944901, 5.230782, 6.397837], [3.908099, 6.941111, 5.812096], [3.910888, 1.140405, 15.437765], [5.87874, 2.985629, 16.639857], [3.915728, 4.699979, 17.276338], [3.917393, 2.060424, 18.231455], [5.870271, 3.838206, 19.147918], [1.964534, 1.227678, 20.007156], [5.840813, 1.854623, 0.867064], [-0.024813, 3.668932, 1.767379], [-0.0196, 1.025876, 2.760511], [5.841451, 2.785546, 3.358345], [5.847005, 8.735347, 4.563569], [5.855771, 2.670953, 14.194153], [-0.002147, 4.387008, 13.661616], [3.903473, 1.709553, 12.637661], [5.859116, 3.503752, 11.713466], [5.858572, 0.866932, 10.915818], [3.898688, 2.623948, 10.009463], [5.856173, 4.376482, 9.111832], [5.855459, 1.739457, 8.319381], [-0.00777, 3.530779, 7.36811], [3.893457, 0.85528, 6.400487], [5.854809, 2.553639, 5.828248], [5.85368, 5.52415, 15.43753], [0.008355, 7.359581, 16.643102], [5.867052, 9.076956, 17.28359], [5.867279, 6.407707, 18.216485], [0.009896, 8.189387, 19.138037], [3.91864, 5.577908, 19.991838], [-0.026881, 6.24042, 0.856199], [1.933463, 8.038505, 1.779662], [1.934364, 5.402079, 2.756363], [-0.026214, 7.108466, 3.352468], [-0.012865, 4.359702, 4.574908], [-0.002516, 7.038251, 14.200371], [1.947614, 8.75636, 13.660513], [5.859001, 6.081234, 12.636904], [-0.004044, 7.87269, 11.717884], [-0.004445, 5.236734, 10.911495], [5.857209, 6.993461, 10.00752], [-0.004336, 8.745649, 9.113942], [-0.010003, 6.11201, 8.299101], [1.946175, 7.894932, 7.372589], [5.852538, 5.223443, 6.396908], [-0.016655, 6.940284, 5.812033]]}}, {"cell": "clean Σ9(221) tilt boundary", "k_mesh": [4, 4, 2], "energy_eV": -670623.1949823946, "stress_GPa": [[1.4037, -0.0, 0.0], [-0.0, 0.1951, 0.0384], [0.0, 0.0384, -0.5038]], "total_site_moment_bohr_magnetons": 0.0, "start_made_by": "relaxation in the learned potential PET-OMat", "start_angstrom": {"symbols": ["Pd", "Pd", "Pd", "Pd", "Pd", "Pd", "Pd", "Pd", "Pd", "Pd", "Pd", "Pd", "Pd", "Pd", "Pd", "Pd", "Pd", "Pd", "Pd", "Pd", "Pd", "Pd", "Pd", "Pd", "Pd", "Pd", "Pd", "Pd", "Pd", "Pd", "Pd", "Pd", "Pd", "Pd", "Pd", "Pd", "Pd", "Pd", "Pd", "Pd", "Pd", "Pd", "Pd", "Pd", "Pd", "Pd", "Pd", "Pd", "Pd", "Pd", "Pd", "Pd", "Pd", "Pd", "Pd", "Pd", "Pd", "Pd", "Pd", "Pd", "Pd", "Pd", "Pd", "Pd", "Pd", "Pd", "Pd", "Pd", "Pd", "Pd", "Pd", "Pd", "Pd", "Pd", "Pd", "Pd", "Pd", "Pd", "Pd", "Pd", "Pd", "Pd", "Pd", "Pd", "Pd", "Pd", "Pd", "Pd", "Pd", "Pd", "Pd", "Pd", "Pd", "Pd", "Pd", "Pd"], "cell": [[8.290332, -0.0, -0.0], [0.0, 8.290332, -0.0], [-0.0, -0.829033, 21.45435]], "positions": [[0.69527, 4.89909, 16.166344], [2.076992, 0.810396, 17.327598], [0.69527, 3.049759, 17.936848], [2.076992, 5.432188, 18.452861], [0.69527, -0.615009, 19.150473], [2.076992, 1.679706, 19.903802], [0.69527, 4.024888, 20.475578], [2.076992, 6.334565, 21.094363], [0.69527, 1.134048, 0.386601], [2.076992, 3.443725, 1.005386], [0.69527, 5.788907, 1.577162], [2.076992, 8.083622, 2.330491], [0.69527, 2.036425, 3.028103], [2.076992, 4.418855, 3.544117], [0.69527, 6.658217, 4.153366], [2.076992, 2.569524, 5.31462], [2.076992, 7.167087, 15.620691], [0.69527, 1.235042, 15.027738], [2.076992, 3.478372, 14.340976], [0.69527, 5.801239, 13.632337], [2.076992, -0.168265, 13.031997], [0.69527, 2.124905, 12.386437], [2.076992, 4.421318, 11.703993], [0.69527, 6.730437, 11.05559], [2.076992, 0.738176, 10.425375], [0.69527, 3.047296, 9.776971], [2.076992, 5.343708, 9.094527], [0.69527, 7.636878, 8.448967], [2.076992, 1.667375, 7.848627], [0.69527, 3.990242, 7.139988], [2.076992, 6.233572, 6.453226], [0.69527, 0.301526, 5.860273], [3.458714, 4.89909, 16.166344], [4.840436, 0.810396, 17.327598], [3.458714, 3.049759, 17.936848], [4.840436, 5.432188, 18.452861], [3.458714, -0.615009, 19.150473], [4.840436, 1.679706, 19.903802], [3.458714, 4.024888, 20.475578], [4.840436, 6.334565, 21.094363], [3.458714, 1.134048, 0.386601], [4.840436, 3.443725, 1.005386], [3.458714, 5.788907, 1.577162], [4.840436, 8.083622, 2.330491], [3.458714, 2.036425, 3.028103], [4.840436, 4.418855, 3.544117], [3.458714, 6.658217, 4.153366], [4.840436, 2.569524, 5.31462], [4.840436, 7.167087, 15.620691], [3.458714, 1.235042, 15.027738], [4.840436, 3.478372, 14.340976], [3.458714, 5.801239, 13.632337], [4.840436, -0.168265, 13.031997], [3.458714, 2.124905, 12.386437], [4.840436, 4.421318, 11.703993], [3.458714, 6.730437, 11.05559], [4.840436, 0.738176, 10.425375], [3.458714, 3.047296, 9.776971], [4.840436, 5.343708, 9.094527], [3.458714, 7.636878, 8.448967], [4.840436, 1.667375, 7.848627], [3.458714, 3.990242, 7.139988], [4.840436, 6.233572, 6.453226], [3.458714, 0.301526, 5.860273], [6.222158, 4.89909, 16.166344], [7.60388, 0.810396, 17.327598], [6.222158, 3.049759, 17.936848], [7.60388, 5.432188, 18.452861], [6.222158, -0.615009, 19.150473], [7.60388, 1.679706, 19.903802], [6.222158, 4.024888, 20.475578], [7.60388, 6.334565, 21.094363], [6.222158, 1.134048, 0.386601], [7.60388, 3.443725, 1.005386], [6.222158, 5.788907, 1.577162], [7.60388, 8.083622, 2.330491], [6.222158, 2.036425, 3.028103], [7.60388, 4.418855, 3.544117], [6.222158, 6.658217, 4.153366], [7.60388, 2.569524, 5.31462], [7.60388, 7.167087, 15.620691], [6.222158, 1.235042, 15.027738], [7.60388, 3.478372, 14.340976], [6.222158, 5.801239, 13.632337], [7.60388, -0.168265, 13.031997], [6.222158, 2.124905, 12.386437], [7.60388, 4.421318, 11.703993], [6.222158, 6.730437, 11.05559], [7.60388, 0.738176, 10.425375], [6.222158, 3.047296, 9.776971], [7.60388, 5.343708, 9.094527], [6.222158, 7.636878, 8.448967], [7.60388, 1.667375, 7.848627], [6.222158, 3.990242, 7.139988], [7.60388, 6.233572, 6.453226], [6.222158, 0.301526, 5.860273]]}, "relaxed_by_dft_angstrom": {"symbols": ["Pd", "Pd", "Pd", "Pd", "Pd", "Pd", "Pd", "Pd", "Pd", "Pd", "Pd", "Pd", "Pd", "Pd", "Pd", "Pd", "Pd", "Pd", "Pd", "Pd", "Pd", "Pd", "Pd", "Pd", "Pd", "Pd", "Pd", "Pd", "Pd", "Pd", "Pd", "Pd", "Pd", "Pd", "Pd", "Pd", "Pd", "Pd", "Pd", "Pd", "Pd", "Pd", "Pd", "Pd", "Pd", "Pd", "Pd", "Pd", "Pd", "Pd", "Pd", "Pd", "Pd", "Pd", "Pd", "Pd", "Pd", "Pd", "Pd", "Pd", "Pd", "Pd", "Pd", "Pd", "Pd", "Pd", "Pd", "Pd", "Pd", "Pd", "Pd", "Pd", "Pd", "Pd", "Pd", "Pd", "Pd", "Pd", "Pd", "Pd", "Pd", "Pd", "Pd", "Pd", "Pd", "Pd", "Pd", "Pd", "Pd", "Pd", "Pd", "Pd", "Pd", "Pd", "Pd", "Pd"], "cell": [[8.290332, 0.0, 0.0], [0.0, 8.290332, 0.0], [0.0, -0.829033, 21.45435]], "positions": [[0.69527, 4.89909, 16.166344], [2.076992, 0.810396, 17.327598], [0.69527, 3.049759, 17.936848], [2.076992, 5.432188, 18.452861], [0.69527, -0.615009, 19.150473], [2.076992, 1.679706, 19.903802], [0.69527, 4.024888, 20.475578], [2.076992, 6.334565, 21.094363], [0.69527, 1.134048, 0.386601], [2.076992, 3.443725, 1.005386], [0.69527, 5.788907, 1.577162], [2.076992, 8.083622, 2.330491], [0.69527, 2.036425, 3.028103], [2.076992, 4.418855, 3.544117], [0.69527, 6.658217, 4.153366], [2.076992, 2.569524, 5.31462], [2.076992, 7.167087, 15.620691], [0.69527, 1.235042, 15.027738], [2.076992, 3.478372, 14.340976], [0.69527, 5.801239, 13.632337], [2.076992, -0.168265, 13.031997], [0.69527, 2.124905, 12.386437], [2.076992, 4.421318, 11.703993], [0.69527, 6.730437, 11.05559], [2.076992, 0.738176, 10.425375], [0.69527, 3.047296, 9.776971], [2.076992, 5.343708, 9.094527], [0.69527, 7.636878, 8.448967], [2.076992, 1.667375, 7.848627], [0.69527, 3.990242, 7.139988], [2.076992, 6.233572, 6.453226], [0.69527, 0.301526, 5.860273], [3.458714, 4.89909, 16.166344], [4.840436, 0.810396, 17.327598], [3.458714, 3.049759, 17.936848], [4.840436, 5.432188, 18.452861], [3.458714, -0.615009, 19.150473], [4.840436, 1.679706, 19.903802], [3.458714, 4.024888, 20.475578], [4.840436, 6.334565, 21.094363], [3.458714, 1.134048, 0.386601], [4.840436, 3.443725, 1.005386], [3.458714, 5.788907, 1.577162], [4.840436, 8.083622, 2.330491], [3.458714, 2.036425, 3.028103], [4.840436, 4.418855, 3.544117], [3.458714, 6.658217, 4.153366], [4.840436, 2.569524, 5.31462], [4.840436, 7.167087, 15.620691], [3.458714, 1.235042, 15.027738], [4.840436, 3.478372, 14.340976], [3.458714, 5.801239, 13.632337], [4.840436, -0.168265, 13.031997], [3.458714, 2.124905, 12.386437], [4.840436, 4.421318, 11.703993], [3.458714, 6.730437, 11.05559], [4.840436, 0.738176, 10.425375], [3.458714, 3.047296, 9.776971], [4.840436, 5.343708, 9.094527], [3.458714, 7.636878, 8.448967], [4.840436, 1.667375, 7.848627], [3.458714, 3.990242, 7.139988], [4.840436, 6.233572, 6.453226], [3.458714, 0.301526, 5.860273], [6.222158, 4.89909, 16.166344], [7.60388, 0.810396, 17.327598], [6.222158, 3.049759, 17.936848], [7.60388, 5.432188, 18.452861], [6.222158, -0.615009, 19.150473], [7.60388, 1.679706, 19.903802], [6.222158, 4.024888, 20.475578], [7.60388, 6.334565, 21.094363], [6.222158, 1.134048, 0.386601], [7.60388, 3.443725, 1.005386], [6.222158, 5.788907, 1.577162], [7.60388, 8.083622, 2.330491], [6.222158, 2.036425, 3.028103], [7.60388, 4.418855, 3.544117], [6.222158, 6.658217, 4.153366], [7.60388, 2.569524, 5.31462], [7.60388, 7.167087, 15.620691], [6.222158, 1.235042, 15.027738], [7.60388, 3.478372, 14.340976], [6.222158, 5.801239, 13.632337], [7.60388, -0.168265, 13.031997], [6.222158, 2.124905, 12.386437], [7.60388, 4.421318, 11.703993], [6.222158, 6.730437, 11.05559], [7.60388, 0.738176, 10.425375], [6.222158, 3.047296, 9.776971], [7.60388, 5.343708, 9.094527], [6.222158, 7.636878, 8.448967], [7.60388, 1.667375, 7.848627], [6.222158, 3.990242, 7.139988], [7.60388, 6.233572, 6.453226], [6.222158, 0.301526, 5.860273]]}}, {"cell": "Σ9(221) tilt boundary with one Hf", "site": "in place of one Pd, 0.0 Å from site 8, with like sites only 2.76 Å apart, 12 neighbours at 2.71–2.82 Å and the next at 3.86", "energy_from_the_grain_eV": -0.177, "k_mesh": [4, 4, 2], "energy_eV": -679374.8688104672, "stress_GPa": [[0.9067, -0.0, 0.0], [-0.0, -0.2254, -0.0143], [0.0, -0.0143, -0.9275]], "total_site_moment_bohr_magnetons": 0.0, "start_made_by": "relaxation in the learned potential PET-OMat", "start_angstrom": {"symbols": ["Pd", "Pd", "Pd", "Pd", "Pd", "Pd", "Hf", "Pd", "Pd", "Pd", "Pd", "Pd", "Pd", "Pd", "Pd", "Pd", "Pd", "Pd", "Pd", "Pd", "Pd", "Pd", "Pd", "Pd", "Pd", "Pd", "Pd", "Pd", "Pd", "Pd", "Pd", "Pd", "Pd", "Pd", "Pd", "Pd", "Pd", "Pd", "Pd", "Pd", "Pd", "Pd", "Pd", "Pd", "Pd", "Pd", "Pd", "Pd", "Pd", "Pd", "Pd", "Pd", "Pd", "Pd", "Pd", "Pd", "Pd", "Pd", "Pd", "Pd", "Pd", "Pd", "Pd", "Pd", "Pd", "Pd", "Pd", "Pd", "Pd", "Pd", "Pd", "Pd", "Pd", "Pd", "Pd", "Pd", "Pd", "Pd", "Pd", "Pd", "Pd", "Pd", "Pd", "Pd", "Pd", "Pd", "Pd", "Pd", "Pd", "Pd", "Pd", "Pd", "Pd", "Pd", "Pd", "Pd"], "cell": [[8.290332, 0.0, 0.0], [0.0, 8.290332, 0.0], [0.0, -0.829033, 21.45435]], "positions": [[0.696214, 4.911498, 16.15267], [2.088414, 0.790791, 17.330704], [0.696214, 3.045722, 17.920887], [2.07394, 5.447002, 18.456897], [0.696214, -0.614068, 19.161416], [2.070375, 1.683485, 19.909486], [0.696214, 4.033866, 20.436552], [2.070829, 6.337679, 21.09982], [0.696214, 1.153071, 0.395718], [2.071355, 3.472664, 1.002019], [0.696214, 5.799796, 1.576841], [2.077127, 8.089191, 2.341455], [0.696214, 2.045789, 3.027616], [2.081015, 4.430601, 3.554984], [0.696214, 6.666028, 4.182356], [2.074008, 2.57689, 5.320911], [2.0802, 7.160436, 15.614274], [0.696214, 1.224511, 15.031984], [2.077204, 3.470063, 14.341404], [0.696214, 5.798163, 13.62444], [2.077973, -0.170717, 13.030229], [0.696214, 2.122737, 12.389012], [2.078646, 4.419144, 11.70609], [0.696214, 6.730907, 11.056522], [2.078037, 0.740829, 10.428487], [0.696214, 3.050255, 9.780328], [2.078347, 5.347469, 9.100711], [0.696214, 7.643241, 8.458349], [2.078534, 1.674879, 7.854335], [0.696214, 3.999427, 7.143842], [2.078948, 6.244844, 6.467877], [0.696214, 0.313245, 5.873614], [3.461067, 4.885791, 16.159348], [4.84138, 0.816898, 17.328356], [3.449707, 3.047592, 17.942642], [4.84138, 5.418673, 18.452841], [3.475378, -0.616671, 19.163229], [4.84138, 1.694101, 19.912109], [3.431504, 4.033632, 20.472287], [4.84138, 6.342731, 21.109092], [3.46874, 1.162047, 0.408234], [4.84138, 3.477246, 1.019686], [3.455036, 5.801949, 1.584611], [4.84138, 8.087944, 2.345489], [3.464216, 2.033557, 3.05019], [4.84138, 4.429575, 3.556103], [3.459346, 6.665581, 4.167751], [4.84138, 2.585503, 5.328673], [4.84138, 7.160924, 15.6312], [3.458541, 1.226801, 15.027865], [4.84138, 3.464642, 14.333785], [3.461352, 5.795803, 13.63476], [4.84138, -0.173423, 13.037561], [3.45911, 2.120603, 12.386265], [4.84138, 4.419676, 11.706164], [3.459786, 6.730986, 11.060793], [4.84138, 0.738747, 10.430094], [3.460012, 3.050097, 9.780367], [4.84138, 5.348346, 9.101362], [3.460027, 7.643209, 8.455581], [4.84138, 1.673176, 7.855105], [3.458506, 3.99881, 7.146015], [4.84138, 6.243048, 6.463849], [3.460378, 0.312716, 5.866097], [6.221693, 4.885791, 16.159348], [7.594346, 0.790791, 17.330704], [6.233053, 3.047592, 17.942642], [7.60882, 5.447002, 18.456897], [6.207382, -0.616671, 19.163229], [7.612385, 1.683485, 19.909486], [6.251256, 4.033632, 20.472287], [7.611931, 6.337679, 21.09982], [6.21402, 1.162047, 0.408234], [7.611405, 3.472664, 1.002019], [6.227725, 5.801949, 1.584611], [7.605633, 8.089191, 2.341455], [6.218544, 2.033557, 3.05019], [7.601745, 4.430601, 3.554984], [6.223414, 6.665581, 4.167751], [7.608752, 2.57689, 5.320911], [7.60256, 7.160436, 15.614274], [6.224219, 1.226801, 15.027865], [7.605557, 3.470063, 14.341404], [6.221408, 5.795803, 13.63476], [7.604787, -0.170717, 13.030229], [6.22365, 2.120603, 12.386265], [7.604114, 4.419144, 11.70609], [6.222974, 6.730986, 11.060793], [7.604723, 0.740829, 10.428487], [6.222748, 3.050097, 9.780367], [7.604413, 5.347469, 9.100711], [6.222733, 7.643209, 8.455581], [7.604226, 1.674879, 7.854335], [6.224254, 3.99881, 7.146015], [7.603812, 6.244844, 6.467877], [6.222382, 0.312716, 5.866097]]}, "relaxed_by_dft_angstrom": {"symbols": ["Pd", "Pd", "Pd", "Pd", "Pd", "Pd", "Hf", "Pd", "Pd", "Pd", "Pd", "Pd", "Pd", "Pd", "Pd", "Pd", "Pd", "Pd", "Pd", "Pd", "Pd", "Pd", "Pd", "Pd", "Pd", "Pd", "Pd", "Pd", "Pd", "Pd", "Pd", "Pd", "Pd", "Pd", "Pd", "Pd", "Pd", "Pd", "Pd", "Pd", "Pd", "Pd", "Pd", "Pd", "Pd", "Pd", "Pd", "Pd", "Pd", "Pd", "Pd", "Pd", "Pd", "Pd", "Pd", "Pd", "Pd", "Pd", "Pd", "Pd", "Pd", "Pd", "Pd", "Pd", "Pd", "Pd", "Pd", "Pd", "Pd", "Pd", "Pd", "Pd", "Pd", "Pd", "Pd", "Pd", "Pd", "Pd", "Pd", "Pd", "Pd", "Pd", "Pd", "Pd", "Pd", "Pd", "Pd", "Pd", "Pd", "Pd", "Pd", "Pd", "Pd", "Pd", "Pd", "Pd"], "cell": [[8.290332, 0.0, 0.0], [0.0, 8.290332, 0.0], [0.0, -0.829033, 21.45435]], "positions": [[0.696214, 4.920716, 16.155971], [2.085324, 0.773589, 17.338302], [0.696214, 3.038142, 17.908939], [2.079819, 5.439443, 18.452034], [0.696214, -0.616237, 19.169963], [2.072035, 1.68502, 19.910852], [0.696214, 4.029153, 20.433375], [2.071983, 6.330858, 21.104183], [0.696214, 1.148012, 0.393345], [2.073719, 3.472546, 1.007558], [0.696214, 5.790664, 1.573316], [2.075574, 8.094421, 2.331271], [0.696214, 2.057299, 3.028032], [2.082191, 4.441374, 3.557779], [0.696214, 6.683373, 4.173442], [2.0734, 2.579544, 5.320843], [2.082248, 7.160868, 15.601336], [0.696214, 1.223561, 15.039621], [2.07543, 3.471142, 14.345023], [0.696214, 5.800384, 13.619263], [2.078647, -0.16821, 13.02566], [0.696214, 2.127432, 12.396456], [2.078312, 4.418813, 11.708654], [0.696214, 6.727035, 11.046676], [2.077998, 0.745967, 10.43877], [0.696214, 3.051059, 9.77816], [2.07837, 5.343746, 9.093138], [0.696214, 7.642615, 8.462391], [2.078102, 1.673919, 7.859872], [0.696214, 3.998777, 7.143941], [2.078813, 6.245879, 6.459871], [0.696214, 0.315746, 5.883441], [3.457224, 4.886999, 16.158343], [4.84138, 0.787418, 17.335114], [3.458055, 3.032443, 17.931601], [4.84138, 5.406208, 18.448903], [3.473144, -0.626828, 19.172627], [4.84138, 1.68914, 19.91325], [3.436817, 4.028797, 20.469235], [4.84138, 6.337258, 21.113914], [3.467002, 1.165879, 0.40453], [4.84138, 3.47965, 1.023057], [3.459786, 5.803502, 1.587704], [4.84138, 8.093205, 2.338406], [3.465836, 2.041552, 3.054064], [4.84138, 4.442067, 3.563492], [3.457379, 6.687479, 4.164836], [4.84138, 2.585667, 5.329699], [4.84138, 7.155574, 15.614629], [3.459055, 1.227718, 15.037756], [4.84138, 3.468137, 14.337281], [3.460751, 5.797105, 13.626855], [4.84138, -0.170469, 13.031276], [3.459116, 2.12511, 12.394511], [4.84138, 4.41874, 11.708156], [3.459229, 6.726516, 11.049612], [4.84138, 0.743844, 10.439946], [3.459828, 3.050989, 9.778695], [4.84138, 5.345178, 9.093632], [3.459961, 7.641943, 8.46038], [4.84138, 1.672664, 7.862597], [3.458854, 3.99803, 7.145157], [4.84138, 6.245135, 6.455622], [3.460269, 0.319025, 5.878822], [6.225536, 4.886999, 16.158343], [7.597436, 0.773589, 17.338302], [6.224705, 3.032443, 17.931601], [7.602941, 5.439443, 18.452034], [6.209616, -0.626828, 19.172627], [7.610725, 1.68502, 19.910852], [6.245943, 4.028797, 20.469235], [7.610777, 6.330858, 21.104183], [6.215758, 1.165879, 0.40453], [7.609041, 3.472546, 1.007558], [6.222975, 5.803502, 1.587704], [7.607186, 8.094421, 2.331271], [6.216924, 2.041552, 3.054064], [7.600569, 4.441374, 3.557779], [6.225381, 6.687479, 4.164836], [7.60936, 2.579544, 5.320843], [7.600512, 7.160868, 15.601336], [6.223705, 1.227718, 15.037756], [7.60733, 3.471142, 14.345023], [6.222009, 5.797105, 13.626855], [7.604113, -0.16821, 13.02566], [6.223644, 2.12511, 12.394511], [7.604448, 4.418813, 11.708654], [6.223531, 6.726516, 11.049612], [7.604762, 0.745967, 10.43877], [6.222932, 3.050989, 9.778695], [7.60439, 5.343746, 9.093138], [6.222799, 7.641943, 8.46038], [7.604658, 1.673919, 7.859872], [6.223906, 3.99803, 7.145157], [7.603947, 6.245879, 6.459871], [6.222491, 0.319025, 5.878822]]}}, {"cell": "Σ9(221) tilt boundary with one Hf", "site": "in place of one Pd, 0.0 Å from site 9, with like sites only 2.75 Å apart, 12 neighbours at 2.74–2.82 Å and the next at 3.83", "energy_from_the_grain_eV": -0.04, "k_mesh": [4, 4, 2], "energy_eV": -679374.7336512633, "stress_GPa": [[0.8515, -0.0, 0.0], [-0.0, -0.3917, 0.1527], [0.0, 0.1527, -0.8337]], "total_site_moment_bohr_magnetons": 0.0, "start_made_by": "relaxation in the learned potential PET-OMat", "start_angstrom": {"symbols": ["Pd", "Pd", "Pd", "Pd", "Pd", "Pd", "Pd", "Pd", "Pd", "Pd", "Pd", "Pd", "Pd", "Pd", "Pd", "Pd", "Pd", "Pd", "Pd", "Pd", "Pd", "Pd", "Pd", "Pd", "Pd", "Pd", "Pd", "Pd", "Pd", "Pd", "Pd", "Pd", "Pd", "Pd", "Pd", "Pd", "Pd", "Pd", "Pd", "Pd", "Pd", "Pd", "Pd", "Pd", "Pd", "Pd", "Pd", "Pd", "Pd", "Pd", "Pd", "Pd", "Pd", "Pd", "Pd", "Pd", "Pd", "Pd", "Pd", "Pd", "Pd", "Pd", "Pd", "Pd", "Pd", "Pd", "Pd", "Pd", "Pd", "Pd", "Pd", "Hf", "Pd", "Pd", "Pd", "Pd", "Pd", "Pd", "Pd", "Pd", "Pd", "Pd", "Pd", "Pd", "Pd", "Pd", "Pd", "Pd", "Pd", "Pd", "Pd", "Pd", "Pd", "Pd", "Pd", "Pd"], "cell": [[8.290332, 0.0, 0.0], [0.0, 8.290332, 0.0], [0.0, -0.829033, 21.45435]], "positions": [[0.703025, 4.889435, 16.158037], [2.092076, 0.879349, 17.29855], [0.69815, 3.070332, 17.951363], [2.070556, 5.458647, 18.457852], [0.693932, -0.59186, 19.146571], [2.085343, 1.690246, 19.907429], [0.691374, 4.066136, 20.481524], [2.060316, 6.368087, 21.101342], [0.691373, 1.16354, 0.381613], [2.08751, 3.496188, 1.01771], [0.690229, 5.812157, 1.592855], [2.070137, 8.113125, 2.332549], [0.698959, 2.076819, 3.014814], [2.092978, 4.43612, 3.593763], [0.697114, 6.671297, 4.163072], [2.075177, 2.537011, 5.31644], [2.076707, 7.164947, 15.648069], [0.694761, 1.21593, 15.01209], [2.079719, 3.460954, 14.33755], [0.696288, 5.79161, 13.641166], [2.075654, -0.189617, 13.030367], [0.695778, 2.109933, 12.385065], [2.078087, 4.409236, 11.709527], [0.695726, 6.712437, 11.059284], [2.077486, 0.721467, 10.429223], [0.696049, 3.034517, 9.783049], [2.07769, 5.324455, 9.095612], [0.696208, 7.617136, 8.458154], [2.07687, 1.655121, 7.862042], [0.695619, 3.970477, 7.137678], [2.079542, 6.212246, 6.455739], [0.696816, 0.285544, 5.887326], [3.459658, 4.890589, 16.1646], [4.82724, 0.879349, 17.29855], [3.459658, 3.088048, 17.96971], [4.84876, 5.458647, 18.457852], [3.459658, -0.595089, 19.124073], [4.833973, 1.690246, 19.907429], [3.459658, 4.059227, 20.492147], [4.859, 6.368087, 21.101342], [3.459658, 1.163914, 0.392041], [4.831806, 3.496188, 1.01771], [3.459658, 5.832843, 1.601435], [4.849179, 8.113125, 2.332549], [3.459658, 2.065212, 3.025364], [4.826338, 4.43612, 3.593763], [3.459658, 6.691914, 4.161498], [4.844139, 2.537011, 5.31644], [4.842609, 7.164947, 15.648069], [3.459658, 1.207704, 14.989898], [4.839597, 3.460954, 14.33755], [3.459658, 5.792443, 13.642741], [4.843662, -0.189617, 13.030367], [3.459658, 2.109548, 12.379614], [4.841229, 4.409236, 11.709527], [3.459658, 6.712034, 11.059057], [4.84183, 0.721467, 10.429223], [3.459658, 3.034485, 9.782155], [4.841626, 5.324455, 9.095612], [3.459658, 7.616924, 8.46023], [4.842446, 1.655121, 7.862042], [3.459658, 3.96899, 7.137695], [4.839774, 6.212246, 6.455739], [3.459658, 0.289195, 5.895212], [6.216291, 4.889435, 16.158037], [7.604824, 0.852573, 17.316104], [6.221166, 3.070332, 17.951363], [7.604824, 5.437679, 18.459366], [6.225384, -0.59186, 19.146571], [7.604824, 1.700753, 19.906345], [6.227942, 4.066136, 20.481524], [7.604824, 6.363993, 21.103919], [6.227943, 1.16354, 0.381613], [7.604824, 3.4878, 1.006729], [6.229087, 5.812157, 1.592855], [7.604824, 8.104729, 2.321636], [6.220357, 2.076819, 3.014814], [7.604824, 4.429996, 3.575948], [6.222202, 6.671297, 4.163072], [7.604824, 2.537722, 5.314822], [7.604824, 7.158615, 15.647904], [6.224555, 1.21593, 15.01209], [7.604824, 3.464444, 14.342712], [6.223028, 5.79161, 13.641166], [7.604824, -0.187511, 13.034881], [6.223538, 2.109933, 12.385065], [7.604824, 4.408261, 11.71048], [6.22359, 6.712437, 11.059284], [7.604824, 0.721814, 10.430308], [6.223267, 3.034517, 9.783049], [7.604824, 5.3245, 9.095838], [6.223108, 7.617136, 8.458154], [7.604824, 1.65426, 7.860685], [6.223697, 3.970477, 7.137678], [7.604824, 6.213859, 6.455078], [6.2225, 0.285544, 5.887326]]}, "relaxed_by_dft_angstrom": {"symbols": ["Pd", "Pd", "Pd", "Pd", "Pd", "Pd", "Pd", "Pd", "Pd", "Pd", "Pd", "Pd", "Pd", "Pd", "Pd", "Pd", "Pd", "Pd", "Pd", "Pd", "Pd", "Pd", "Pd", "Pd", "Pd", "Pd", "Pd", "Pd", "Pd", "Pd", "Pd", "Pd", "Pd", "Pd", "Pd", "Pd", "Pd", "Pd", "Pd", "Pd", "Pd", "Pd", "Pd", "Pd", "Pd", "Pd", "Pd", "Pd", "Pd", "Pd", "Pd", "Pd", "Pd", "Pd", "Pd", "Pd", "Pd", "Pd", "Pd", "Pd", "Pd", "Pd", "Pd", "Pd", "Pd", "Pd", "Pd", "Pd", "Pd", "Pd", "Pd", "Hf", "Pd", "Pd", "Pd", "Pd", "Pd", "Pd", "Pd", "Pd", "Pd", "Pd", "Pd", "Pd", "Pd", "Pd", "Pd", "Pd", "Pd", "Pd", "Pd", "Pd", "Pd", "Pd", "Pd", "Pd"], "cell": [[8.290332, 0.0, 0.0], [0.0, 8.290332, 0.0], [0.0, -0.829033, 21.45435]], "positions": [[0.699983, 4.897797, 16.159569], [2.091805, 0.850616, 17.307215], [0.700251, 3.061232, 17.941141], [2.076967, 5.443127, 18.453642], [0.692533, -0.606221, 19.144729], [2.08315, 1.691135, 19.907417], [0.691666, 4.057527, 20.481169], [2.062659, 6.362569, 21.107497], [0.692544, 1.165604, 0.375835], [2.086598, 3.499969, 1.021464], [0.688194, 5.813334, 1.592323], [2.075924, 8.124044, 2.329552], [0.700131, 2.087313, 3.015458], [2.094039, 4.446161, 3.597379], [0.698852, 6.689186, 4.154916], [2.074528, 2.54115, 5.320083], [2.077189, 7.163712, 15.631564], [0.695382, 1.217443, 15.020448], [2.078999, 3.465082, 14.342406], [0.69552, 5.79333, 13.634095], [2.076194, -0.187443, 13.024626], [0.696281, 2.114412, 12.392331], [2.077907, 4.408871, 11.711881], [0.695256, 6.708238, 11.048517], [2.07748, 0.725028, 10.438742], [0.696057, 3.034089, 9.781246], [2.077687, 5.321452, 9.089641], [0.695902, 7.615175, 8.460045], [2.076802, 1.652582, 7.867795], [0.695596, 3.969701, 7.139256], [2.079014, 6.213581, 6.446889], [0.695098, 0.290315, 5.894502], [3.459658, 4.891912, 16.165344], [4.827511, 0.850616, 17.307215], [3.459658, 3.072095, 17.960592], [4.842349, 5.443127, 18.453642], [3.459658, -0.603627, 19.140312], [4.836166, 1.691135, 19.907417], [3.459658, 4.054018, 20.4914], [4.856657, 6.362569, 21.107497], [3.459658, 1.169636, 0.386192], [4.832718, 3.499969, 1.021464], [3.459658, 5.834884, 1.601651], [4.843392, 8.124044, 2.329552], [3.459658, 2.075838, 3.031234], [4.825277, 4.446161, 3.597379], [3.459658, 6.709247, 4.157592], [4.844788, 2.54115, 5.320083], [4.842127, 7.163712, 15.631564], [3.459658, 1.21048, 14.998275], [4.840317, 3.465082, 14.342406], [3.459658, 5.793564, 13.636218], [4.843122, -0.187443, 13.024626], [3.459658, 2.114323, 12.387936], [4.841409, 4.408871, 11.711881], [3.459658, 6.707296, 11.049172], [4.841836, 0.725028, 10.438742], [3.459658, 3.034499, 9.780801], [4.841629, 5.321452, 9.089641], [3.459658, 7.615955, 8.463943], [4.842514, 1.652582, 7.867795], [3.459658, 3.969453, 7.139346], [4.840302, 6.213581, 6.446889], [3.459658, 0.295104, 5.903603], [6.219333, 4.897797, 16.159569], [7.604824, 0.833402, 17.322816], [6.219065, 3.061232, 17.941141], [7.604824, 5.419279, 18.466275], [6.226783, -0.606221, 19.144729], [7.604824, 1.704728, 19.901753], [6.22765, 4.057527, 20.481169], [7.604824, 6.361607, 21.115349], [6.226772, 1.165604, 0.375835], [7.604824, 3.478343, 1.009671], [6.231122, 5.813334, 1.592323], [7.604824, 8.118041, 2.328807], [6.219185, 2.087313, 3.015458], [7.604824, 4.44134, 3.578222], [6.220464, 6.689186, 4.154916], [7.604824, 2.541945, 5.313893], [7.604824, 7.161678, 15.633759], [6.223934, 1.217443, 15.020448], [7.604824, 3.465555, 14.344986], [6.223796, 5.79333, 13.634095], [7.604824, -0.184999, 13.029664], [6.223035, 2.114412, 12.392331], [7.604824, 4.407575, 11.712956], [6.22406, 6.708238, 11.048517], [7.604824, 0.725735, 10.438966], [6.223259, 3.034089, 9.781246], [7.604824, 5.321206, 9.088718], [6.223414, 7.615175, 8.460045], [7.604824, 1.652819, 7.865228], [6.22372, 3.969701, 7.139256], [7.604824, 6.214357, 6.443648], [6.224218, 0.290315, 5.894502]]}}, {"cell": "Σ9(221) tilt boundary with one Hf", "site": "in place of one Pd, 0.0 Å from site 10, with like sites only 2.76 Å apart, 12 neighbours at 2.70–2.80 Å and the next at 3.86", "energy_from_the_grain_eV": 0.085, "k_mesh": [4, 4, 2], "energy_eV": -679374.6064169023, "stress_GPa": [[0.8245, -0.0, 0.0], [-0.0, -0.2909, 0.0201], [0.0, 0.0201, -0.9404]], "total_site_moment_bohr_magnetons": 0.0, "start_made_by": "relaxation in the learned potential PET-OMat", "start_angstrom": {"symbols": ["Pd", "Pd", "Pd", "Pd", "Pd", "Pd", "Pd", "Pd", "Pd", "Pd", "Pd", "Pd", "Pd", "Pd", "Pd", "Pd", "Pd", "Pd", "Pd", "Pd", "Pd", "Pd", "Pd", "Pd", "Pd", "Pd", "Pd", "Pd", "Pd", "Pd", "Pd", "Pd", "Pd", "Pd", "Pd", "Pd", "Pd", "Pd", "Pd", "Pd", "Pd", "Pd", "Pd", "Pd", "Pd", "Pd", "Pd", "Pd", "Pd", "Pd", "Pd", "Pd", "Pd", "Pd", "Pd", "Pd", "Pd", "Pd", "Pd", "Pd", "Pd", "Pd", "Pd", "Pd", "Pd", "Pd", "Pd", "Pd", "Pd", "Pd", "Pd", "Pd", "Pd", "Pd", "Pd", "Pd", "Pd", "Pd", "Pd", "Pd", "Pd", "Pd", "Pd", "Pd", "Pd", "Pd", "Pd", "Pd", "Pd", "Pd", "Pd", "Pd", "Hf", "Pd", "Pd", "Pd"], "cell": [[8.290332, 0.0, 0.0], [0.0, 8.290332, 0.0], [0.0, -0.829033, 21.45435]], "positions": [[0.697524, 4.881144, 16.166295], [2.078338, 0.825005, 17.335429], [0.696613, 3.058091, 17.9512], [2.077669, 5.447426, 18.44945], [0.696568, -0.603793, 19.151785], [2.078205, 1.686575, 19.913324], [0.696356, 4.038422, 20.472511], [2.07869, 6.347063, 21.094662], [0.69635, 1.138085, 0.391134], [2.079073, 3.451953, 1.003522], [0.697646, 5.799871, 1.566006], [2.076269, 8.087557, 2.340794], [0.70265, 2.043531, 3.022671], [2.082798, 4.427848, 3.531413], [0.69014, 6.634525, 4.151599], [2.073779, 2.604041, 5.321474], [2.076751, 7.163004, 15.649824], [0.695605, 1.22809, 15.036551], [2.078975, 3.470599, 14.345911], [0.69516, 5.802193, 13.65119], [2.076772, -0.171906, 13.049236], [0.696573, 2.118107, 12.388883], [2.083427, 4.424092, 11.727901], [0.697317, 6.730488, 11.071785], [2.073825, 0.730885, 10.430158], [0.685719, 3.035974, 9.771128], [2.085116, 5.33409, 9.116848], [0.693242, 7.646695, 8.442198], [2.058413, 1.669593, 7.850904], [0.687304, 3.989499, 7.156791], [2.087006, 6.257517, 6.461002], [0.71857, 0.328188, 5.835273], [3.459658, 4.88674, 16.172603], [4.840978, 0.825005, 17.335429], [3.459658, 3.05825, 17.954058], [4.841647, 5.447426, 18.44945], [3.459658, -0.60338, 19.155173], [4.841111, 1.686575, 19.913324], [3.459658, 4.038711, 20.47852], [4.840626, 6.347063, 21.094662], [3.459658, 1.140532, 0.397085], [4.840243, 3.451953, 1.003522], [3.459658, 5.802904, 1.576419], [4.843047, 8.087557, 2.340794], [3.459658, 2.040831, 3.038767], [4.836518, 4.427848, 3.531413], [3.459658, 6.664596, 4.16164], [4.845537, 2.604041, 5.321474], [4.842565, 7.163004, 15.649824], [3.459658, 1.227882, 15.036891], [4.840341, 3.470599, 14.345911], [3.459658, 5.810295, 13.662216], [4.842544, -0.171906, 13.049236], [3.459658, 2.115418, 12.397762], [4.835889, 4.424092, 11.727901], [3.459658, 6.729245, 11.076482], [4.845491, 0.730885, 10.430158], [3.459658, 3.027687, 9.79619], [4.8342, 5.33409, 9.116848], [3.459658, 7.642489, 8.457117], [4.860903, 1.669593, 7.850904], [3.459658, 3.99788, 7.159474], [4.83231, 6.257517, 6.461002], [3.459658, 0.336702, 5.851947], [6.221792, 4.881144, 16.166295], [7.604824, 0.827218, 17.334035], [6.222703, 3.058091, 17.9512], [7.604824, 5.449882, 18.442294], [6.222748, -0.603793, 19.151785], [7.604824, 1.68542, 19.909561], [6.22296, 4.038422, 20.472511], [7.604824, 6.345963, 21.090207], [6.222966, 1.138085, 0.391134], [7.604824, 3.450035, 0.995213], [6.22167, 5.799871, 1.566006], [7.604824, 8.088524, 2.336495], [6.216666, 2.043531, 3.022671], [7.604824, 4.425558, 3.515456], [6.229176, 6.634525, 4.151599], [7.604824, 2.569225, 5.289481], [7.604824, 7.155566, 15.662667], [6.223711, 1.22809, 15.036551], [7.604824, 3.470023, 14.336176], [6.224156, 5.802193, 13.65119], [7.604824, -0.1757, 13.060766], [6.222743, 2.118107, 12.388883], [7.604824, 4.423634, 11.710336], [6.221999, 6.730488, 11.071785], [7.604824, 0.73352, 10.415322], [6.233597, 3.035974, 9.771128], [7.604824, 5.346928, 9.104352], [6.226074, 7.646695, 8.442198], [7.604824, 1.644367, 7.822656], [6.232012, 3.989499, 7.156791], [7.604824, 6.261647, 6.459998], [6.200746, 0.328188, 5.835273]]}, "relaxed_by_dft_angstrom": {"symbols": ["Pd", "Pd", "Pd", "Pd", "Pd", "Pd", "Pd", "Pd", "Pd", "Pd", "Pd", "Pd", "Pd", "Pd", "Pd", "Pd", "Pd", "Pd", "Pd", "Pd", "Pd", "Pd", "Pd", "Pd", "Pd", "Pd", "Pd", "Pd", "Pd", "Pd", "Pd", "Pd", "Pd", "Pd", "Pd", "Pd", "Pd", "Pd", "Pd", "Pd", "Pd", "Pd", "Pd", "Pd", "Pd", "Pd", "Pd", "Pd", "Pd", "Pd", "Pd", "Pd", "Pd", "Pd", "Pd", "Pd", "Pd", "Pd", "Pd", "Pd", "Pd", "Pd", "Pd", "Pd", "Pd", "Pd", "Pd", "Pd", "Pd", "Pd", "Pd", "Pd", "Pd", "Pd", "Pd", "Pd", "Pd", "Pd", "Pd", "Pd", "Pd", "Pd", "Pd", "Pd", "Pd", "Pd", "Pd", "Pd", "Pd", "Pd", "Pd", "Pd", "Hf", "Pd", "Pd", "Pd"], "cell": [[8.290332, 0.0, 0.0], [0.0, 8.290332, 0.0], [0.0, -0.829033, 21.45435]], "positions": [[0.69531, 4.886172, 16.165742], [2.07813, 0.805756, 17.341055], [0.696407, 3.046613, 17.942723], [2.077617, 5.432401, 18.447591], [0.69636, -0.615891, 19.155055], [2.077421, 1.683616, 19.912748], [0.695763, 4.033314, 20.47022], [2.078573, 6.342964, 21.098424], [0.696817, 1.139759, 0.387325], [2.078684, 3.455029, 1.004338], [0.696013, 5.800727, 1.565586], [2.077347, 8.097311, 2.337129], [0.704437, 2.052934, 3.023461], [2.080194, 4.442146, 3.534113], [0.69316, 6.655893, 4.14547], [2.079134, 2.601746, 5.313071], [2.077137, 7.159959, 15.641266], [0.695438, 1.22576, 15.040906], [2.078001, 3.471261, 14.349079], [0.694839, 5.804085, 13.642356], [2.076172, -0.170227, 13.047563], [0.694681, 2.122331, 12.391104], [2.085609, 4.423084, 11.732927], [0.696807, 6.726985, 11.058037], [2.078466, 0.733422, 10.44497], [0.688571, 3.042003, 9.770225], [2.083737, 5.330475, 9.112287], [0.692677, 7.646743, 8.453518], [2.059222, 1.672837, 7.858403], [0.68787, 3.991656, 7.145458], [2.086778, 6.264721, 6.460675], [0.724294, 0.323464, 5.852134], [3.459658, 4.888063, 16.172167], [4.841186, 0.805756, 17.341055], [3.459658, 3.04518, 17.946306], [4.841699, 5.432401, 18.447591], [3.459658, -0.616349, 19.157731], [4.841895, 1.683616, 19.912748], [3.459658, 4.034698, 20.473149], [4.840743, 6.342964, 21.098424], [3.459658, 1.142131, 0.389711], [4.840632, 3.455029, 1.004338], [3.459658, 5.804224, 1.575183], [4.841969, 8.097311, 2.337129], [3.459658, 2.057768, 3.033177], [4.839122, 4.442146, 3.534113], [3.459658, 6.684296, 4.159934], [4.840182, 2.601746, 5.313071], [4.842179, 7.159959, 15.641266], [3.459658, 1.228259, 15.047043], [4.841315, 3.471261, 14.349079], [3.459658, 5.811179, 13.658489], [4.843144, -0.170227, 13.047563], [3.459658, 2.11789, 12.405076], [4.833707, 4.423084, 11.732927], [3.459658, 6.725086, 11.071737], [4.84085, 0.733422, 10.44497], [3.459658, 3.028022, 9.793672], [4.835579, 5.330475, 9.112287], [3.459658, 7.641659, 8.469163], [4.860094, 1.672837, 7.858403], [3.459658, 3.998111, 7.160511], [4.832538, 6.264721, 6.460675], [3.459658, 0.339266, 5.873616], [6.224006, 4.886172, 16.165742], [7.604824, 0.807116, 17.339297], [6.222909, 3.046613, 17.942723], [7.604824, 5.434213, 18.444122], [6.222956, -0.615891, 19.155055], [7.604824, 1.682455, 19.910875], [6.223553, 4.033314, 20.47022], [7.604824, 6.342734, 21.094551], [6.222499, 1.139759, 0.387325], [7.604824, 3.451421, 1.001304], [6.223303, 5.800727, 1.565586], [7.604824, 8.097496, 2.334644], [6.214879, 2.052934, 3.023461], [7.604824, 4.434229, 3.529162], [6.226156, 6.655893, 4.14547], [7.604824, 2.557555, 5.288411], [7.604824, 7.155368, 15.644563], [6.223878, 1.22576, 15.040906], [7.604824, 3.471815, 14.33591], [6.224477, 5.804085, 13.642356], [7.604824, -0.174226, 13.051041], [6.224635, 2.122331, 12.391104], [7.604824, 4.422472, 11.706375], [6.222509, 6.726985, 11.058037], [7.604824, 0.742759, 10.421036], [6.230745, 3.042003, 9.770225], [7.604824, 5.350226, 9.093345], [6.226639, 7.646743, 8.453518], [7.604824, 1.649601, 7.832495], [6.231446, 3.991656, 7.145458], [7.604824, 6.254683, 6.451345], [6.195022, 0.323464, 5.852134]]}}, {"cell": "clean Σ5(100) twist boundary", "k_mesh": [4, 4, 2], "energy_eV": -698565.9906423743, "stress_GPa": [[2.1605, 0.0, -0.0], [0.0, 2.1605, -0.0], [-0.0, -0.0, -0.3227]], "total_site_moment_bohr_magnetons": 0.0, "start_made_by": "relaxation in the learned potential PET-OMat", "start_angstrom": {"symbols": ["Pd", "Pd", "Pd", "Pd", "Pd", "Pd", "Pd", "Pd", "Pd", "Pd", "Pd", "Pd", "Pd", "Pd", "Pd", "Pd", "Pd", "Pd", "Pd", "Pd", "Pd", "Pd", "Pd", "Pd", "Pd", "Pd", "Pd", "Pd", "Pd", "Pd", "Pd", "Pd", "Pd", "Pd", "Pd", "Pd", "Pd", "Pd", "Pd", "Pd", "Pd", "Pd", "Pd", "Pd", "Pd", "Pd", "Pd", "Pd", "Pd", "Pd", "Pd", "Pd", "Pd", "Pd", "Pd", "Pd", "Pd", "Pd", "Pd", "Pd", "Pd", "Pd", "Pd", "Pd", "Pd", "Pd", "Pd", "Pd", "Pd", "Pd", "Pd", "Pd", "Pd", "Pd", "Pd", "Pd", "Pd", "Pd", "Pd", "Pd", "Pd", "Pd", "Pd", "Pd", "Pd", "Pd", "Pd", "Pd", "Pd", "Pd", "Pd", "Pd", "Pd", "Pd", "Pd", "Pd", "Pd", "Pd", "Pd", "Pd"], "cell": [[8.290332, -2.763444, 0.0], [2.763444, 8.290332, 0.0], [0.0, 0.0, 20.149965]], "positions": [[8.56476, 2.975949, 16.29639], [3.108449, 2.921573, 16.29639], [2.983496, 5.668816, 16.29639], [0.290629, 0.087552, 16.29639], [8.57286, 0.150028, 16.052648], [9.954582, 4.295194, 18.255777], [4.441888, 4.322598, 18.193083], [7.218542, 1.517556, 18.193083], [1.636847, 1.545944, 18.193083], [1.650056, 4.267791, 18.193083], [0.291042, 0.158407, 0.010565], [8.57286, 0.150028, 0.010565], [8.564347, 2.905094, 0.010565], [3.037594, 2.921986, 0.010565], [3.054351, 5.668403, 0.010565], [1.636847, 1.545944, 1.978013], [1.650056, 4.267791, 1.978013], [9.954582, 4.295194, 1.915319], [4.441888, 4.322598, 1.978013], [7.218542, 1.517556, 1.978013], [3.108449, 2.921573, 3.874706], [2.983496, 5.668816, 3.874706], [5.817517, 2.850996, 3.874706], [8.57286, 0.150028, 4.118448], [8.56476, 2.975949, 3.874706], [8.25255, 2.039318, 13.949689], [2.171818, 3.233783, 13.949689], [9.954582, 4.295194, 14.193431], [6.683571, -0.170282, 13.949689], [0.602839, 1.024183, 13.949689], [1.945682, 5.154667, 12.052995], [4.146263, 3.435722, 12.052995], [6.331666, 1.813182, 12.052995], [8.57286, 0.150028, 11.990302], [8.050611, 4.013763, 12.052995], [6.626639, -0.1281, 10.085548], [0.560657, 0.967251, 10.085548], [8.294732, 2.09625, 10.085548], [2.22875, 3.191601, 10.085548], [9.954582, 4.295194, 10.085548], [8.57286, 0.150028, 8.180794], [2.523723, 1.250319, 8.118101], [1.945682, 5.154667, 8.118101], [4.146263, 3.435722, 8.118101], [6.331666, 1.813182, 8.118101], [2.171818, 3.233783, 6.221407], [9.954582, 4.295194, 5.977665], [6.683571, -0.170282, 6.221407], [0.602839, 1.024183, 6.221407], [8.25255, 2.039318, 6.221407], [3.037872, 0.212505, 16.29639], [8.635337, 5.685017, 16.29639], [5.74694, 0.141928, 16.29639], [5.817517, 2.850996, 16.29639], [5.809416, 5.676916, 16.052648], [4.427694, 1.53175, 18.255777], [7.205332, -1.20429, 18.193083], [4.455098, 7.044445, 18.193083], [7.163735, 4.309388, 18.193083], [4.4135, -1.259097, 18.193083], [5.81793, 2.921851, 0.010565], [5.809416, 5.676916, 0.010565], [3.037459, 0.14165, 0.010565], [8.564482, 5.68543, 0.010565], [5.817795, 0.141515, 0.010565], [7.163735, 4.309388, 1.978013], [4.4135, -1.259097, 1.978013], [4.427694, 1.53175, 1.915319], [7.205332, -1.20429, 1.978013], [4.455098, 7.044445, 1.978013], [8.635337, 5.685017, 3.874706], [5.74694, 0.141928, 3.874706], [0.290629, 0.087552, 3.874706], [5.809416, 5.676916, 4.118448], [3.037872, 0.212505, 3.874706], [2.725662, -0.724126, 13.949689], [7.698706, 5.997227, 13.949689], [4.427694, 1.53175, 14.193431], [3.920127, 5.356606, 13.949689], [6.129727, 3.787627, 13.949689], [4.709126, -0.372221, 12.052995], [6.909707, -2.091166, 12.052995], [3.568222, 7.34007, 12.052995], [5.809416, 5.676916, 11.990302], [2.523723, 1.250319, 12.052995], [3.863195, 5.398788, 10.085548], [6.087545, 3.730695, 10.085548], [2.767844, -0.667194, 10.085548], [7.755638, 5.955045, 10.085548], [4.427694, 1.53175, 10.085548], [5.809416, 5.676916, 8.180794], [8.050611, 4.013763, 8.118101], [4.709126, -0.372221, 8.118101], [6.909707, -2.091166, 8.118101], [3.568222, 7.34007, 8.118101], [7.698706, 5.997227, 6.221407], [4.427694, 1.53175, 5.977665], [3.920127, 5.356606, 6.221407], [6.129727, 3.787627, 6.221407], [2.725662, -0.724126, 6.221407]]}, "relaxed_by_dft_angstrom": {"symbols": ["Pd", "Pd", "Pd", "Pd", "Pd", "Pd", "Pd", "Pd", "Pd", "Pd", "Pd", "Pd", "Pd", "Pd", "Pd", "Pd", "Pd", "Pd", "Pd", "Pd", "Pd", "Pd", "Pd", "Pd", "Pd", "Pd", "Pd", "Pd", "Pd", "Pd", "Pd", "Pd", "Pd", "Pd", "Pd", "Pd", "Pd", "Pd", "Pd", "Pd", "Pd", "Pd", "Pd", "Pd", "Pd", "Pd", "Pd", "Pd", "Pd", "Pd", "Pd", "Pd", "Pd", "Pd", "Pd", "Pd", "Pd", "Pd", "Pd", "Pd", "Pd", "Pd", "Pd", "Pd", "Pd", "Pd", "Pd", "Pd", "Pd", "Pd", "Pd", "Pd", "Pd", "Pd", "Pd", "Pd", "Pd", "Pd", "Pd", "Pd", "Pd", "Pd", "Pd", "Pd", "Pd", "Pd", "Pd", "Pd", "Pd", "Pd", "Pd", "Pd", "Pd", "Pd", "Pd", "Pd", "Pd", "Pd", "Pd", "Pd"], "cell": [[8.290332, -2.763444, 0.0], [2.763444, 8.290332, 0.0], [0.0, 0.0, 20.149965]], "positions": [[8.561936, 2.984952, 16.293233], [3.117452, 2.924397, 16.293233], [2.974493, 5.665992, 16.293233], [0.293453, 0.078549, 16.293233], [8.57286, 0.150028, 16.050389], [9.954582, 4.295194, 18.257148], [4.439693, 4.324836, 18.194437], [7.22078, 1.519752, 18.194437], [1.634609, 1.543749, 18.194437], [1.652252, 4.265553, 18.194437], [0.287101, 0.160391, 0.010565], [8.57286, 0.150028, 0.010565], [8.568288, 2.90311, 0.010565], [3.03561, 2.918045, 0.010565], [3.056334, 5.672344, 0.010565], [1.634609, 1.543749, 1.976659], [1.652252, 4.265553, 1.976659], [9.954582, 4.295194, 1.913948], [4.439693, 4.324836, 1.976659], [7.22078, 1.519752, 1.976659], [3.117452, 2.924397, 3.877863], [2.974493, 5.665992, 3.877863], [5.820341, 2.841993, 3.877863], [8.57286, 0.150028, 4.120707], [8.561936, 2.984952, 3.877863], [8.244889, 2.03381, 13.952845], [2.16631, 3.241444, 13.952845], [9.954582, 4.295194, 14.19569], [6.689079, -0.177943, 13.952845], [0.6105, 1.029691, 13.952845], [1.948781, 5.15514, 12.051642], [4.143164, 3.435249, 12.051642], [6.331193, 1.816281, 12.051642], [8.57286, 0.150028, 11.988931], [8.051084, 4.010664, 12.051642], [6.627417, -0.123757, 10.085548], [0.556313, 0.968029, 10.085548], [8.299075, 2.095472, 10.085548], [2.227972, 3.187257, 10.085548], [9.954582, 4.295194, 10.085548], [8.57286, 0.150028, 8.182165], [2.524196, 1.24722, 8.119454], [1.948781, 5.15514, 8.119454], [4.143164, 3.435249, 8.119454], [6.331193, 1.816281, 8.119454], [2.16631, 3.241444, 6.21825], [9.954582, 4.295194, 5.975406], [6.689079, -0.177943, 6.21825], [0.6105, 1.029691, 6.21825], [8.244889, 2.03381, 6.21825], [3.035048, 0.221508, 16.293233], [8.64434, 5.687841, 16.293233], [5.737937, 0.139104, 16.293233], [5.820341, 2.841993, 16.293233], [5.809416, 5.676916, 16.050389], [4.427694, 1.53175, 18.257148], [7.203137, -1.202052, 18.194437], [4.457336, 7.04664, 18.194437], [7.161497, 4.307193, 18.194437], [4.415696, -1.261335, 18.194437], [5.813989, 2.923835, 0.010565], [5.809416, 5.676916, 0.010565], [3.0414, 0.139666, 0.010565], [8.562498, 5.681489, 0.010565], [5.819778, 0.145456, 0.010565], [7.161497, 4.307193, 1.976659], [4.415696, -1.261335, 1.976659], [4.427694, 1.53175, 1.913948], [7.203137, -1.202052, 1.976659], [4.457336, 7.04664, 1.976659], [8.64434, 5.687841, 3.877863], [5.737937, 0.139104, 3.877863], [0.293453, 0.078549, 3.877863], [5.809416, 5.676916, 4.120707], [3.035048, 0.221508, 3.877863], [2.718001, -0.729634, 13.952845], [7.693198, 6.004888, 13.952845], [4.427694, 1.53175, 14.19569], [3.925635, 5.348945, 13.952845], [6.137388, 3.793135, 13.952845], [4.712225, -0.371748, 12.051642], [6.906608, -2.091639, 12.051642], [3.567749, 7.343169, 12.051642], [5.809416, 5.676916, 11.988931], [2.524196, 1.24722, 12.051642], [3.863973, 5.403131, 10.085548], [6.083201, 3.731473, 10.085548], [2.772187, -0.667972, 10.085548], [7.75486, 5.950701, 10.085548], [4.427694, 1.53175, 10.085548], [5.809416, 5.676916, 8.182165], [8.051084, 4.010664, 8.119454], [4.712225, -0.371748, 8.119454], [6.906608, -2.091639, 8.119454], [3.567749, 7.343169, 8.119454], [7.693198, 6.004888, 6.21825], [4.427694, 1.53175, 5.975406], [3.925635, 5.348945, 6.21825], [6.137388, 3.793135, 6.21825], [2.718001, -0.729634, 6.21825]]}}, {"cell": "Σ5(100) twist boundary with one Hf", "site": "in place of one Pd, 0.1 Å from site 3, with like sites only 2.72 Å apart, 12 neighbours at 2.70–2.84 Å and the next at 3.85", "energy_from_the_grain_eV": -0.085, "k_mesh": [4, 4, 2], "energy_eV": -707317.5726424217, "stress_GPa": [[1.6784, -0.0136, -0.0882], [-0.0136, 1.7163, -0.0904], [-0.0882, -0.0904, -0.7354]], "total_site_moment_bohr_magnetons": 0.0, "start_made_by": "relaxation in the learned potential PET-OMat", "start_angstrom": {"symbols": ["Pd", "Pd", "Pd", "Pd", "Pd", "Pd", "Pd", "Pd", "Pd", "Pd", "Pd", "Pd", "Pd", "Pd", "Pd", "Pd", "Pd", "Pd", "Pd", "Pd", "Pd", "Pd", "Pd", "Pd", "Pd", "Pd", "Pd", "Pd", "Pd", "Pd", "Pd", "Pd", "Pd", "Pd", "Pd", "Pd", "Pd", "Pd", "Pd", "Pd", "Pd", "Pd", "Pd", "Pd", "Pd", "Pd", "Pd", "Pd", "Pd", "Pd", "Pd", "Pd", "Pd", "Pd", "Pd", "Pd", "Pd", "Pd", "Pd", "Pd", "Pd", "Pd", "Pd", "Pd", "Pd", "Pd", "Pd", "Pd", "Pd", "Pd", "Pd", "Pd", "Pd", "Pd", "Pd", "Pd", "Pd", "Pd", "Pd", "Pd", "Hf", "Pd", "Pd", "Pd", "Pd", "Pd", "Pd", "Pd", "Pd", "Pd", "Pd", "Pd", "Pd", "Pd", "Pd", "Pd", "Pd", "Pd", "Pd", "Pd"], "cell": [[8.290332, -2.763444, 0.0], [2.763444, 8.290332, 0.0], [0.0, 0.0, 20.149965]], "positions": [[8.572964, 3.008176, 16.295682], [3.126723, 2.953139, 16.298409], [2.991861, 5.693747, 16.307953], [0.316222, 0.101393, 16.306822], [8.594793, 0.172329, 16.078417], [9.96973, 4.31777, 18.266198], [4.453062, 4.344958, 18.205645], [7.235873, 1.547108, 18.20625], [1.654379, 1.5691, 18.206504], [1.666113, 4.294232, 18.208925], [0.302863, 0.18162, 0.0187], [8.587784, 0.173034, 0.020154], [8.581654, 2.927377, 0.019378], [3.048946, 2.940286, 0.020948], [3.070246, 5.694458, 0.018561], [1.647527, 1.563177, 1.983404], [1.663592, 4.284773, 1.98175], [9.964846, 4.316598, 1.918882], [4.453078, 4.344358, 1.978495], [7.233794, 1.54064, 1.980241], [3.132816, 2.944449, 3.87909], [2.984859, 5.685754, 3.870166], [5.831534, 2.859215, 3.875338], [8.578172, 0.159663, 4.119807], [8.570423, 3.004653, 3.879736], [8.240882, 2.03134, 13.961799], [2.145025, 3.224487, 13.956497], [9.967151, 4.291241, 14.202412], [6.683957, -0.192469, 13.967496], [0.596656, 1.024895, 13.955599], [1.935827, 5.140224, 12.053841], [4.122242, 3.40148, 12.052885], [6.304878, 1.78546, 12.057704], [8.543511, 0.147643, 11.990103], [8.048706, 4.009998, 12.053408], [6.599574, -0.13634, 10.095708], [0.54432, 0.956934, 10.084158], [8.285451, 2.083858, 10.083094], [2.213887, 3.175645, 10.083867], [9.945713, 4.281388, 10.086296], [8.57335, 0.141827, 8.174825], [2.516003, 1.236652, 8.117546], [1.93775, 5.144633, 8.108565], [4.130256, 3.433553, 8.110365], [6.318288, 1.800312, 8.117129], [2.16205, 3.232372, 6.208691], [9.942383, 4.291656, 5.96578], [6.675437, -0.195434, 6.217901], [0.599304, 1.027815, 6.220555], [8.229978, 2.015407, 6.203741], [3.056071, 0.245037, 16.307553], [8.673636, 5.720568, 16.308627], [5.756325, 0.170674, 16.314255], [5.82578, 2.861963, 16.307111], [5.825233, 5.682265, 16.06568], [4.440373, 1.556401, 18.271396], [7.223847, -1.176681, 18.210784], [4.474192, 7.06806, 18.205374], [7.179413, 4.330926, 18.202135], [4.432035, -1.240393, 18.201795], [5.828435, 2.946421, 0.018807], [5.82526, 5.698149, 0.016609], [3.055774, 0.160353, 0.017751], [8.577627, 5.704224, 0.017257], [5.833787, 0.167624, 0.01798], [7.175137, 4.329966, 1.981734], [4.428524, -1.24144, 1.981332], [4.43874, 1.550626, 1.917887], [7.215534, -1.183074, 1.980118], [4.471204, 7.066744, 1.978728], [8.655658, 5.713524, 3.884523], [5.750648, 0.161671, 3.875355], [0.304739, 0.092047, 3.878156], [5.815458, 5.690989, 4.120397], [3.046265, 0.237289, 3.881643], [2.685567, -0.758797, 13.981272], [7.679865, 5.960103, 13.961544], [4.415623, 1.506201, 14.183413], [3.907825, 5.299445, 13.963018], [6.120646, 3.760076, 13.949775], [4.682161, -0.390305, 12.099281], [6.893518, -2.091365, 12.054477], [3.576571, 7.315298, 12.056405], [5.803831, 5.655892, 11.995604], [2.511542, 1.218754, 12.06012], [3.851994, 5.386223, 10.084536], [6.071483, 3.716142, 10.082705], [2.766349, -0.685433, 10.094296], [7.741455, 5.948932, 10.097629], [4.410406, 1.507625, 10.093923], [5.795949, 5.667781, 8.178753], [8.041914, 3.98853, 8.11077], [4.697191, -0.385585, 8.125273], [6.889438, -2.101177, 8.122262], [3.544471, 7.33274, 8.10945], [7.678618, 5.991232, 6.219969], [4.424809, 1.527723, 5.974331], [3.91618, 5.345791, 6.206833], [6.124875, 3.785381, 6.220672], [2.706065, -0.73204, 6.214439]]}, "relaxed_by_dft_angstrom": {"symbols": ["Pd", "Pd", "Pd", "Pd", "Pd", "Pd", "Pd", "Pd", "Pd", "Pd", "Pd", "Pd", "Pd", "Pd", "Pd", "Pd", "Pd", "Pd", "Pd", "Pd", "Pd", "Pd", "Pd", "Pd", "Pd", "Pd", "Pd", "Pd", "Pd", "Pd", "Pd", "Pd", "Pd", "Pd", "Pd", "Pd", "Pd", "Pd", "Pd", "Pd", "Pd", "Pd", "Pd", "Pd", "Pd", "Pd", "Pd", "Pd", "Pd", "Pd", "Pd", "Pd", "Pd", "Pd", "Pd", "Pd", "Pd", "Pd", "Pd", "Pd", "Pd", "Pd", "Pd", "Pd", "Pd", "Pd", "Pd", "Pd", "Pd", "Pd", "Pd", "Pd", "Pd", "Pd", "Pd", "Pd", "Pd", "Pd", "Pd", "Pd", "Hf", "Pd", "Pd", "Pd", "Pd", "Pd", "Pd", "Pd", "Pd", "Pd", "Pd", "Pd", "Pd", "Pd", "Pd", "Pd", "Pd", "Pd", "Pd", "Pd"], "cell": [[8.290332, -2.763444, 0.0], [2.763444, 8.290332, 0.0], [0.0, 0.0, 20.149965]], "positions": [[8.574831, 3.011774, 16.295884], [3.122694, 2.946151, 16.302264], [2.992903, 5.691727, 16.309608], [0.319557, 0.105314, 16.307562], [8.598726, 0.173646, 16.080061], [9.968813, 4.319482, 18.263131], [4.453529, 4.343346, 18.205329], [7.237008, 1.549947, 18.207312], [1.656955, 1.56704, 18.206709], [1.66573, 4.293911, 18.2093], [0.303053, 0.180874, 0.018048], [8.588445, 0.174554, 0.020406], [8.581579, 2.929758, 0.01881], [3.050165, 2.939416, 0.021684], [3.069194, 5.693527, 0.018067], [1.647215, 1.562745, 1.982865], [1.663812, 4.284618, 1.981302], [9.964732, 4.316562, 1.918442], [4.454512, 4.344145, 1.978956], [7.234204, 1.541746, 1.980605], [3.132606, 2.943251, 3.877402], [2.985945, 5.686409, 3.869982], [5.832365, 2.858952, 3.87629], [8.579433, 0.157034, 4.116997], [8.571948, 3.002438, 3.879765], [8.241208, 2.035884, 13.962484], [2.147921, 3.224242, 13.957448], [9.969722, 4.295631, 14.201292], [6.67011, -0.187444, 13.966252], [0.58343, 1.026722, 13.951182], [1.934078, 5.14176, 12.054793], [4.11955, 3.411604, 12.050411], [6.301178, 1.781258, 12.059496], [8.546024, 0.149742, 11.995798], [8.046075, 4.003485, 12.051267], [6.602577, -0.138672, 10.093514], [0.545622, 0.959105, 10.087265], [8.28451, 2.081368, 10.085286], [2.212665, 3.172826, 10.085462], [9.945113, 4.283882, 10.086206], [8.576459, 0.14088, 8.171219], [2.517628, 1.237553, 8.116125], [1.937702, 5.144193, 8.108977], [4.13307, 3.433976, 8.111787], [6.319824, 1.796403, 8.118254], [2.165598, 3.23042, 6.208047], [9.943923, 4.291383, 5.968333], [6.678566, -0.197286, 6.217982], [0.602609, 1.02523, 6.217885], [8.233184, 2.015314, 6.204175], [3.063257, 0.232688, 16.311908], [8.676044, 5.727951, 16.303121], [5.766073, 0.175377, 16.319423], [5.828656, 2.865852, 16.306164], [5.82154, 5.679543, 16.064928], [4.4424, 1.557791, 18.271601], [7.227252, -1.175074, 18.212191], [4.472617, 7.065977, 18.205023], [7.180325, 4.33487, 18.19998], [4.433448, -1.238981, 18.201278], [5.829093, 2.94652, 0.01948], [5.825671, 5.697629, 0.015483], [3.055389, 0.159344, 0.017555], [8.57772, 5.706105, 0.016247], [5.833185, 0.167892, 0.019069], [7.175473, 4.330788, 1.982279], [4.427556, -1.241706, 1.982858], [4.438329, 1.549328, 1.91931], [7.214666, -1.182502, 1.978962], [4.471213, 7.066037, 1.97857], [8.655102, 5.712976, 3.885058], [5.752407, 0.161818, 3.876603], [0.302324, 0.092576, 3.876273], [5.81616, 5.688555, 4.122371], [3.045231, 0.235889, 3.883088], [2.685616, -0.751408, 13.980054], [7.675708, 5.945135, 13.957753], [4.410252, 1.515032, 14.186026], [3.904813, 5.310988, 13.962698], [6.10989, 3.757616, 13.942448], [4.677394, -0.394631, 12.096137], [6.891283, -2.091368, 12.055025], [3.570691, 7.317224, 12.055356], [5.79901, 5.654412, 11.99436], [2.511335, 1.221402, 12.064209], [3.84997, 5.386178, 10.083816], [6.071387, 3.713329, 10.084084], [2.76112, -0.683453, 10.092092], [7.740214, 5.95019, 10.098395], [4.409453, 1.506212, 10.092099], [5.796781, 5.667409, 8.180018], [8.041025, 3.987, 8.113431], [4.696714, -0.38672, 8.119451], [6.892052, -2.100185, 8.123465], [3.54533, 7.33303, 8.108244], [7.683175, 5.985399, 6.222753], [4.427738, 1.528574, 5.975693], [3.91693, 5.345057, 6.206954], [6.124887, 3.783589, 6.2225], [2.712273, -0.7354, 6.215547]]}}, {"cell": "Σ5(100) twist boundary with one Hf", "site": "in place of one Pd, 0.0 Å from site 1, with like sites only 2.55 Å apart, 10 neighbours at 2.53–2.83 Å and the next at 3.45", "energy_from_the_grain_eV": 0.085, "k_mesh": [4, 4, 2], "energy_eV": -707317.4021310636, "stress_GPa": [[1.7658, -0.0014, -0.01], [-0.0014, 1.7021, -0.035], [-0.01, -0.035, -0.7547]], "total_site_moment_bohr_magnetons": 0.0, "start_made_by": "relaxation in the learned potential PET-OMat", "start_angstrom": {"symbols": ["Pd", "Pd", "Pd", "Pd", "Pd", "Pd", "Pd", "Pd", "Pd", "Pd", "Pd", "Pd", "Pd", "Pd", "Pd", "Pd", "Pd", "Pd", "Pd", "Pd", "Pd", "Pd", "Pd", "Pd", "Pd", "Pd", "Pd", "Pd", "Pd", "Pd", "Pd", "Pd", "Pd", "Pd", "Pd", "Pd", "Pd", "Pd", "Pd", "Pd", "Pd", "Pd", "Pd", "Pd", "Pd", "Pd", "Pd", "Pd", "Pd", "Pd", "Pd", "Hf", "Pd", "Pd", "Pd", "Pd", "Pd", "Pd", "Pd", "Pd", "Pd", "Pd", "Pd", "Pd", "Pd", "Pd", "Pd", "Pd", "Pd", "Pd", "Pd", "Pd", "Pd", "Pd", "Pd", "Pd", "Pd", "Pd", "Pd", "Pd", "Pd", "Pd", "Pd", "Pd", "Pd", "Pd", "Pd", "Pd", "Pd", "Pd", "Pd", "Pd", "Pd", "Pd", "Pd", "Pd", "Pd", "Pd", "Pd", "Pd"], "cell": [[8.290332, -2.763444, 0.0], [2.763444, 8.290332, 0.0], [0.0, 0.0, 20.149965]], "positions": [[8.55968, 2.993674, 16.290169], [3.126375, 2.926143, 16.301411], [2.95772, 5.650473, 16.298561], [0.287143, 0.044693, 16.28005], [8.564453, 0.103402, 16.046583], [9.952727, 4.293808, 18.25888], [4.44708, 4.332608, 18.206329], [7.228596, 1.525944, 18.204936], [1.64505, 1.536248, 18.191344], [1.654006, 4.257908, 18.204447], [0.293312, 0.163573, 0.020841], [8.586616, 0.15584, 0.027235], [8.577796, 2.906092, 0.02381], [3.043474, 2.919556, 0.028238], [3.074833, 5.667505, 0.028647], [1.633651, 1.553906, 1.998488], [1.666524, 4.272828, 1.99478], [9.964687, 4.299188, 1.924116], [4.455436, 4.322561, 1.997857], [7.230405, 1.521107, 1.988998], [3.126844, 2.929414, 3.894219], [2.983323, 5.670764, 3.886135], [5.832574, 2.839316, 3.888674], [8.574267, 0.156045, 4.131349], [8.572243, 2.989938, 3.886558], [8.238193, 2.023486, 13.949597], [2.168583, 3.24347, 13.959757], [9.932147, 4.303374, 14.205048], [6.683764, -0.182141, 13.944157], [0.598404, 1.035429, 13.939801], [1.942484, 5.152055, 12.052043], [4.137984, 3.440583, 12.054568], [6.325209, 1.819829, 12.048775], [8.568807, 0.152417, 11.983005], [8.043694, 4.007838, 12.045327], [6.618949, -0.118599, 10.08293], [0.553491, 0.970012, 10.083482], [8.29196, 2.096125, 10.08183], [2.222362, 3.188504, 10.081796], [9.945797, 4.297053, 10.085686], [8.565574, 0.152443, 8.184088], [2.519707, 1.251282, 8.119288], [1.939019, 5.160249, 8.120092], [4.135027, 3.440478, 8.118075], [6.32369, 1.822898, 8.121603], [2.157092, 3.24771, 6.223044], [9.949176, 4.300841, 5.981982], [6.683786, -0.172364, 6.225689], [0.602383, 1.036001, 6.225206], [8.234772, 2.040933, 6.223022], [3.081642, 0.228334, 16.297719], [8.638341, 5.699098, 16.286865], [5.759138, 0.153697, 16.303614], [5.829351, 2.888472, 16.302654], [5.851747, 5.703055, 16.05222], [4.441043, 1.542237, 18.270872], [7.208118, -1.217218, 18.180177], [4.463475, 7.04953, 18.198428], [7.179588, 4.331917, 18.192875], [4.431357, -1.252139, 18.198858], [5.818457, 2.920664, 0.032502], [5.819483, 5.680535, 0.025035], [3.037365, 0.15195, 0.029653], [8.572227, 5.686144, 0.017974], [5.82764, 0.148251, 0.025257], [7.172846, 4.308849, 1.988142], [4.420723, -1.260773, 1.986748], [4.426978, 1.529092, 1.934376], [7.207905, -1.19959, 1.986574], [4.464376, 7.049693, 1.989442], [8.650095, 5.690895, 3.887324], [5.741749, 0.13783, 3.885199], [0.29775, 0.080391, 3.888714], [5.81428, 5.679959, 4.131445], [3.04001, 0.224292, 3.887283], [2.709165, -0.718917, 13.955881], [7.705812, 6.008815, 13.945312], [4.439861, 1.535405, 14.201291], [3.925634, 5.353548, 13.960373], [6.141526, 3.799593, 13.949079], [4.700649, -0.359631, 12.046406], [6.902405, -2.08944, 12.037904], [3.560372, 7.344544, 12.054279], [5.786788, 5.680279, 11.982446], [2.520393, 1.254528, 12.052742], [3.848629, 5.40711, 10.079206], [6.073581, 3.737685, 10.084828], [2.765873, -0.662451, 10.084777], [7.745293, 5.955088, 10.086923], [4.420515, 1.541498, 10.081895], [5.802592, 5.682849, 8.185791], [8.043507, 4.016464, 8.122634], [4.705729, -0.366542, 8.121764], [6.89848, -2.087864, 8.123749], [3.559783, 7.348672, 8.122291], [7.687785, 6.012011, 6.222675], [4.424854, 1.535111, 5.980812], [3.919014, 5.355818, 6.226415], [6.129991, 3.802154, 6.224148], [2.70967, -0.724259, 6.223069]]}, "relaxed_by_dft_angstrom": {"symbols": ["Pd", "Pd", "Pd", "Pd", "Pd", "Pd", "Pd", "Pd", "Pd", "Pd", "Pd", "Pd", "Pd", "Pd", "Pd", "Pd", "Pd", "Pd", "Pd", "Pd", "Pd", "Pd", "Pd", "Pd", "Pd", "Pd", "Pd", "Pd", "Pd", "Pd", "Pd", "Pd", "Pd", "Pd", "Pd", "Pd", "Pd", "Pd", "Pd", "Pd", "Pd", "Pd", "Pd", "Pd", "Pd", "Pd", "Pd", "Pd", "Pd", "Pd", "Pd", "Hf", "Pd", "Pd", "Pd", "Pd", "Pd", "Pd", "Pd", "Pd", "Pd", "Pd", "Pd", "Pd", "Pd", "Pd", "Pd", "Pd", "Pd", "Pd", "Pd", "Pd", "Pd", "Pd", "Pd", "Pd", "Pd", "Pd", "Pd", "Pd", "Pd", "Pd", "Pd", "Pd", "Pd", "Pd", "Pd", "Pd", "Pd", "Pd", "Pd", "Pd", "Pd", "Pd", "Pd", "Pd", "Pd", "Pd", "Pd", "Pd"], "cell": [[8.290332, -2.763444, 0.0], [2.763444, 8.290332, 0.0], [0.0, 0.0, 20.149965]], "positions": [[8.56282, 2.990171, 16.289838], [3.119035, 2.92453, 16.305573], [2.962863, 5.646035, 16.301535], [0.283609, 0.04318, 16.279985], [8.570774, 0.103204, 16.046648], [9.953757, 4.294633, 18.258362], [4.447372, 4.331587, 18.210974], [7.229388, 1.533071, 18.206716], [1.642578, 1.536154, 18.196026], [1.655318, 4.259448, 18.20806], [0.291149, 0.165537, 0.020155], [8.585673, 0.158394, 0.029102], [8.578394, 2.909375, 0.020159], [3.043382, 2.91884, 0.032372], [3.076886, 5.664954, 0.032575], [1.63127, 1.553813, 2.000431], [1.667067, 4.274141, 1.995707], [9.96435, 4.301355, 1.920372], [4.460015, 4.322421, 2.001049], [7.229167, 1.52145, 1.988157], [3.127316, 2.928034, 3.894547], [2.985873, 5.67171, 3.887021], [5.835517, 2.837406, 3.889048], [8.573436, 0.155956, 4.129982], [8.576328, 2.987526, 3.884504], [8.229747, 2.028995, 13.954299], [2.164569, 3.247045, 13.96312], [9.933817, 4.297047, 14.197122], [6.681595, -0.183833, 13.945774], [0.605106, 1.02791, 13.944155], [1.937492, 5.152675, 12.050563], [4.134731, 3.441441, 12.055381], [6.322145, 1.819039, 12.049103], [8.571562, 0.153886, 11.987649], [8.041491, 4.005541, 12.043176], [6.62128, -0.121783, 10.086233], [0.556989, 0.969337, 10.084211], [8.28943, 2.094547, 10.081182], [2.2213, 3.188362, 10.081845], [9.946287, 4.296835, 10.086056], [8.566805, 0.150885, 8.183057], [2.520536, 1.249946, 8.118999], [1.936533, 5.160104, 8.119121], [4.134956, 3.439197, 8.118278], [6.325201, 1.821083, 8.122049], [2.157895, 3.245393, 6.223254], [9.95131, 4.300062, 5.982297], [6.684334, -0.175485, 6.22549], [0.603304, 1.033268, 6.224798], [8.234241, 2.039807, 6.221757], [3.074116, 0.232094, 16.295298], [8.628287, 5.699468, 16.281952], [5.765793, 0.175405, 16.30727], [5.825296, 2.901488, 16.305184], [5.839724, 5.711357, 16.051549], [4.437085, 1.545859, 18.271153], [7.206839, -1.2134, 18.17357], [4.460081, 7.050175, 18.20208], [7.179134, 4.337305, 18.187765], [4.426401, -1.246066, 18.189309], [5.820312, 2.920858, 0.035532], [5.821696, 5.681504, 0.023346], [3.035254, 0.150794, 0.032488], [8.570303, 5.690571, 0.012451], [5.825082, 0.149088, 0.017778], [7.176545, 4.310128, 1.986346], [4.419983, -1.260753, 1.986838], [4.425865, 1.526461, 1.935573], [7.204431, -1.19851, 1.983439], [4.463267, 7.04938, 1.991363], [8.649119, 5.688506, 3.888073], [5.740534, 0.137204, 3.885908], [0.294363, 0.082326, 3.887529], [5.816414, 5.678245, 4.131712], [3.037065, 0.223068, 3.889082], [2.728935, -0.726398, 13.952035], [7.721543, 5.988928, 13.939721], [4.440539, 1.538386, 14.204517], [3.918839, 5.361898, 13.957343], [6.130295, 3.801873, 13.947429], [4.703794, -0.361803, 12.046755], [6.90954, -2.0909, 12.038675], [3.566247, 7.343097, 12.053033], [5.787658, 5.678184, 11.97872], [2.522411, 1.253487, 12.055667], [3.847788, 5.405144, 10.077684], [6.073101, 3.738978, 10.08388], [2.76679, -0.663396, 10.083564], [7.747705, 5.955799, 10.088719], [4.421615, 1.54139, 10.081468], [5.803406, 5.683365, 8.185455], [8.042781, 4.016544, 8.122655], [4.707406, -0.367672, 8.122784], [6.900434, -2.088973, 8.123998], [3.56006, 7.346911, 8.122162], [7.688924, 6.008706, 6.223484], [4.426761, 1.532144, 5.981467], [3.918926, 5.35468, 6.227761], [6.12798, 3.799438, 6.225612], [2.711991, -0.726916, 6.224141]]}}, {"cell": "Σ5(100) twist boundary with one Hf", "site": "in place of one Pd, 0.1 Å from site 4, 12 neighbours at 2.74–2.78 Å and the next at 3.86", "energy_from_the_grain_eV": 0.131, "k_mesh": [4, 4, 2], "energy_eV": -707317.3536189562, "stress_GPa": [[1.662, 0.0, -0.0], [0.0, 1.662, -0.0], [-0.0, -0.0, -0.8427]], "total_site_moment_bohr_magnetons": 0.0, "start_made_by": "relaxation in the learned potential PET-OMat", "start_angstrom": {"symbols": ["Pd", "Pd", "Pd", "Pd", "Pd", "Pd", "Pd", "Pd", "Pd", "Pd", "Pd", "Pd", "Pd", "Pd", "Pd", "Pd", "Pd", "Pd", "Pd", "Pd", "Pd", "Pd", "Pd", "Pd", "Pd", "Pd", "Pd", "Pd", "Pd", "Pd", "Pd", "Pd", "Pd", "Pd", "Pd", "Pd", "Pd", "Pd", "Pd", "Pd", "Pd", "Pd", "Pd", "Pd", "Pd", "Pd", "Pd", "Pd", "Pd", "Pd", "Pd", "Pd", "Pd", "Pd", "Pd", "Hf", "Pd", "Pd", "Pd", "Pd", "Pd", "Pd", "Pd", "Pd", "Pd", "Pd", "Pd", "Pd", "Pd", "Pd", "Pd", "Pd", "Pd", "Pd", "Pd", "Pd", "Pd", "Pd", "Pd", "Pd", "Pd", "Pd", "Pd", "Pd", "Pd", "Pd", "Pd", "Pd", "Pd", "Pd", "Pd", "Pd", "Pd", "Pd", "Pd", "Pd", "Pd", "Pd", "Pd", "Pd"], "cell": [[8.290332, -2.763444, 0.0], [2.763444, 8.290332, 0.0], [0.0, 0.0, 20.149965]], "positions": [[8.608444, 2.963064, 16.307457], [3.131655, 2.987388, 16.287166], [3.000567, 5.715252, 16.307457], [0.248379, 0.107374, 16.307457], [8.573577, 0.153497, 16.049596], [9.955299, 4.298663, 18.281925], [4.465051, 4.318841, 18.195432], [7.212033, 1.49858, 18.195432], [1.64479, 1.571858, 18.195432], [1.683589, 4.27567, 18.207278], [0.28579, 0.168108, 0.02794], [8.573577, 0.153497, 0.021258], [8.571033, 2.902331, 0.02794], [3.055497, 2.919898, 0.004657], [3.061299, 5.67784, 0.02794], [1.641952, 1.544925, 1.987959], [1.639853, 4.271073, 1.998553], [9.955299, 4.298663, 1.934485], [4.438117, 4.321679, 1.987959], [7.214871, 1.525513, 1.987959], [3.115019, 2.923431, 3.888727], [2.961125, 5.656885, 3.898021], [5.816624, 2.848611, 3.888727], [8.573577, 0.153497, 4.134374], [8.550078, 3.002506, 3.898021], [8.242492, 2.050072, 13.954036], [2.156929, 3.226862, 13.926722], [9.955299, 4.298663, 14.189404], [6.699894, -0.156424, 13.926722], [0.614331, 1.020366, 13.954036], [1.943547, 5.158342, 12.049781], [4.137356, 3.437062, 12.048111], [6.330254, 1.826274, 12.048111], [8.573577, 0.153497, 11.977861], [8.051534, 4.020083, 12.049781], [6.628844, -0.119223, 10.085801], [0.557857, 0.968696, 10.084768], [8.298965, 2.101742, 10.084768], [2.227979, 3.18966, 10.085801], [9.955299, 4.298663, 10.087711], [8.573577, 0.153497, 8.187466], [2.525666, 1.250515, 8.123888], [1.949808, 5.158829, 8.124192], [4.143707, 3.437965, 8.123888], [6.331157, 1.819923, 8.123888], [2.167991, 3.246416, 6.226222], [9.955299, 4.298663, 5.99023], [6.688832, -0.175978, 6.226222], [0.610878, 1.036007, 6.227947], [8.245945, 2.034431, 6.227947], [2.976242, 0.238462, 16.287166], [8.6197, 5.645518, 16.307457], [5.725168, 0.08305, 16.287166], [5.880581, 2.831976, 16.287166], [5.810133, 5.680385, 16.049596], [4.428411, 1.535219, 18.211028], [7.173234, -1.205232, 18.207278], [4.451405, 7.080729, 18.207278], [7.168862, 4.280042, 18.207278], [4.391772, -1.248403, 18.195432], [5.813091, 2.908134, 0.004657], [5.810133, 5.680385, 0.021258], [3.043732, 0.162305, 0.004657], [8.558967, 5.68293, 0.02794], [5.801325, 0.15054, 0.004657], [7.164265, 4.323778, 1.998553], [4.418705, -1.251241, 1.987959], [4.428411, 1.535219, 1.921001], [7.21697, -1.200634, 1.998553], [4.456002, 7.036993, 1.998553], [8.659142, 5.703885, 3.898021], [5.741804, 0.147007, 3.888727], [0.306745, 0.067933, 3.898021], [5.810133, 5.680385, 4.134374], [3.040199, 0.221827, 3.888727], [2.736768, -0.736263, 13.926722], [7.706708, 6.011471, 13.954036], [4.428411, 1.535219, 14.233826], [3.913559, 5.3493, 13.954036], [6.120055, 3.806702, 13.926722], [4.719466, -0.366624, 12.048111], [6.913276, -2.087903, 12.049781], [3.568733, 7.340687, 12.049781], [5.810133, 5.680385, 11.977861], [2.526569, 1.244164, 12.048111], [3.861889, 5.405772, 10.084768], [6.082852, 3.735652, 10.085801], [2.77397, -0.665214, 10.085801], [7.758378, 5.954997, 10.084768], [4.428411, 1.535219, 10.085557], [5.810133, 5.680385, 8.187466], [8.052021, 4.013823, 8.124192], [4.713116, -0.367527, 8.123888], [6.907015, -2.088391, 8.124192], [3.568246, 7.346947, 8.124192], [7.691067, 6.008018, 6.227947], [4.428411, 1.535219, 5.984272], [3.9292, 5.352753, 6.227947], [6.139608, 3.795639, 6.226222], [2.717215, -0.725201, 6.226222]]}, "relaxed_by_dft_angstrom": {"symbols": ["Pd", "Pd", "Pd", "Pd", "Pd", "Pd", "Pd", "Pd", "Pd", "Pd", "Pd", "Pd", "Pd", "Pd", "Pd", "Pd", "Pd", "Pd", "Pd", "Pd", "Pd", "Pd", "Pd", "Pd", "Pd", "Pd", "Pd", "Pd", "Pd", "Pd", "Pd", "Pd", "Pd", "Pd", "Pd", "Pd", "Pd", "Pd", "Pd", "Pd", "Pd", "Pd", "Pd", "Pd", "Pd", "Pd", "Pd", "Pd", "Pd", "Pd", "Pd", "Pd", "Pd", "Pd", "Pd", "Hf", "Pd", "Pd", "Pd", "Pd", "Pd", "Pd", "Pd", "Pd", "Pd", "Pd", "Pd", "Pd", "Pd", "Pd", "Pd", "Pd", "Pd", "Pd", "Pd", "Pd", "Pd", "Pd", "Pd", "Pd", "Pd", "Pd", "Pd", "Pd", "Pd", "Pd", "Pd", "Pd", "Pd", "Pd", "Pd", "Pd", "Pd", "Pd", "Pd", "Pd", "Pd", "Pd", "Pd", "Pd"], "cell": [[8.290332, -2.763444, 0.0], [2.763444, 8.290332, 0.0], [0.0, 0.0, 20.149965]], "positions": [[8.608937, 2.956277, 16.313813], [3.12476, 2.989019, 16.283341], [3.007354, 5.715744, 16.313813], [0.247886, 0.114161, 16.313813], [8.573577, 0.153497, 16.04909], [9.955299, 4.298663, 18.282829], [4.466335, 4.316999, 18.195153], [7.210191, 1.497295, 18.195153], [1.646631, 1.573143, 18.195153], [1.680259, 4.281299, 18.208964], [0.28707, 0.168598, 0.029128], [8.573577, 0.153497, 0.02044], [8.569753, 2.90184, 0.029128], [3.05401, 2.921717, 0.005538], [3.06179, 5.676561, 0.029128], [1.642457, 1.544543, 1.985902], [1.638117, 4.273039, 2.000812], [9.955299, 4.298663, 1.9391], [4.437735, 4.321173, 1.985902], [7.214365, 1.525895, 1.985902], [3.110309, 2.918865, 3.88576], [2.960045, 5.654214, 3.901006], [5.812058, 2.853321, 3.88576], [8.573577, 0.153497, 4.13326], [8.547406, 3.003585, 3.901006], [8.246107, 2.052063, 13.955264], [2.161761, 3.220531, 13.921956], [9.955299, 4.298663, 14.191664], [6.695062, -0.150093, 13.921956], [0.610715, 1.018375, 13.955264], [1.942878, 5.159423, 12.051182], [4.137203, 3.439138, 12.044716], [6.33233, 1.826427, 12.044716], [8.573577, 0.153497, 11.979185], [8.052615, 4.020753, 12.051182], [6.630439, -0.120308, 10.08615], [0.557615, 0.967869, 10.084633], [8.299208, 2.102569, 10.084633], [2.226384, 3.190746, 10.08615], [9.955299, 4.298663, 10.08698], [8.573577, 0.153497, 8.186014], [2.524823, 1.250606, 8.125046], [1.949463, 5.158533, 8.123384], [4.143798, 3.438807, 8.125046], [6.332, 1.819833, 8.125046], [2.170513, 3.245181, 6.225657], [9.955299, 4.298663, 5.991707], [6.686309, -0.174743, 6.225657], [0.609679, 1.036825, 6.229224], [8.247144, 2.033613, 6.229224], [2.974611, 0.231568, 16.283341], [8.612913, 5.645026, 16.313813], [5.732062, 0.081419, 16.283341], [5.882212, 2.83887, 16.283341], [5.810133, 5.680385, 16.04909], [4.428411, 1.535219, 18.211704], [7.176564, -1.210861, 18.208964], [4.445775, 7.077399, 18.208964], [7.174492, 4.283372, 18.208964], [4.390488, -1.246561, 18.195153], [5.81491, 2.90962, 0.005538], [5.810133, 5.680385, 0.02044], [3.041913, 0.160818, 0.005538], [8.558476, 5.68421, 0.029128], [5.802813, 0.148721, 0.005538], [7.166231, 4.325513, 2.000812], [4.419088, -1.250735, 1.985902], [4.428411, 1.535219, 1.92427], [7.218706, -1.202601, 2.000812], [4.454035, 7.035257, 2.000812], [8.660222, 5.706556, 3.901006], [5.746513, 0.151573, 3.88576], [0.309416, 0.066853, 3.901006], [5.810133, 5.680385, 4.13326], [3.044765, 0.217117, 3.88576], [2.7431, -0.731431, 13.921956], [7.7087, 6.007855, 13.955264], [4.428411, 1.535219, 14.216617], [3.911567, 5.352915, 13.955264], [6.113723, 3.801869, 13.921956], [4.719619, -0.368699, 12.044716], [6.913945, -2.088985, 12.051182], [3.567652, 7.340018, 12.051182], [5.810133, 5.680385, 11.979185], [2.524493, 1.244011, 12.044716], [3.861062, 5.406016, 10.084633], [6.083939, 3.737247, 10.08615], [2.772884, -0.666808, 10.08615], [7.759205, 5.954754, 10.084633], [4.428411, 1.535219, 10.082825], [5.810133, 5.680385, 8.186014], [8.051725, 4.014168, 8.123384], [4.713025, -0.368369, 8.125046], [6.90736, -2.088095, 8.123384], [3.568541, 7.346603, 8.123384], [7.690249, 6.006818, 6.229224], [4.428411, 1.535219, 5.98899], [3.930018, 5.353952, 6.229224], [6.138373, 3.793117, 6.225657], [2.718449, -0.722679, 6.225657]]}}], "run_times": ["r²SCAN equation of state in the DFT code (1 atoms): 6 s on 16 vCPUs (AMD EPYC).", "vibrations with the learned potential PET-OMat (108 atoms): 68 s on 16 vCPUs (Intel Xeon).", "search for sites, and vibrations, with the learned potential PET-OMat, 4 runs (88 to 108 atoms): 105 to 262 s each on 16 vCPUs (AMD EPYC).", "r²SCAN relaxation, 14 runs (88 to 108 atoms): 31 to 1,175 s each on 16 vCPUs (AMD EPYC, Intel Xeon).", "search for the boundary's structure with the learned potential PET-OMat, 3 runs (88 to 100 atoms): 54 to 67 s each on 16 vCPUs (AMD EPYC, Intel Xeon)."]}